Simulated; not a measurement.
{"material": "Os in Cu at 550 K", "family": "solutes at the grain boundaries of a chip's metals", "design": {"metal": "Cu", "solute": "Os", "kelvin": 550}, "subject": "A solute's segregation to high-angle grain boundaries of a metal", "method": "The DFT code: r²SCAN with PAW at 420 eV and Gaussian smearing of 0.2 eV, extrapolated to none, with spin where the host is Ni, and a starting spin on solutes that may keep one. One solute lies in a cube of 108 atoms, or at one of three high-angle boundaries in a periodic bicrystal of 88 to 100. The learned potential PET-OMat (or PET-MAD, for O and F in Ni) picks up to four sites at each, and DFT relaxes them. The boundaries' widths, the harmonic vibrations and the thermal expansion come from such a potential. White and Coghlan's isotherm combines the sites. Each energy is corrected, from DFT's stress, for the strain that the cell would release if the grain could swell or the boundary widen. The boundary's stiffness is the potential's.", "check_against_measurements": {"summary": "Fourteen pairs, eleven in Cu or Ni and one each in Al, Pt and Nb, were compared with tracer diffusion, Auger spectra, microanalysis and boundary energies (among them Divinski and co-workers' on Ag, Bi, Ge and Ni in Cu), whose methods can differ by 0.3 eV, and by 0.9 for Fe in Cu. The change between two solutes, which was tested only in Cu and Ni, was 0.28 eV off, against 0.46 for predicting no change (in Cu alone, 0.27 against 0.34), with 17 of 18 large changes in the right direction, and our values were on average 0.2 eV too strong, and up to 0.5, or 0.7 for Co in Nb, a metal that isn't offered because one of our boundaries in it is unsound. The measured values were about 0.6 of ours, so the error grows with the strength, and none stronger than −1.1 eV was checked outside Fe. In Fe, which isn't offered, ten pairs did worse than predicting no change (0.55 against 0.35). Six more pairs, whose measurements are probably only bounds, came out 0.2 to 0.7 eV stronger than those, and nothing checks a solute in Ag, the deepest site or the added volume. The clean boundaries' energies, which the reports print, failed a check against hot metals (0.92 J/m² in Cu, against 0.63).", "properties": {"free energy of segregation to the boundaries": {"bar": "missed, with an error in a change of 0.28 eV on the fourteen pairs that we picked after seeing the measurements and before calculating, which is just at the bar and beats the 0.46 of predicting no change, and of 0.47 eV, with 12 of 18 large changes in the right direction, under the rules as first written, where predicting no change gives 0.39", "least_change_taken_as_resolved": "0.55 eV"}}, "failed": {"a clean boundary's energy": "an error in a change of 0.60 in the logarithm, against a bar of 0.30 and 0.50 for predicting no change"}}, "limits": "Three ordered boundaries stand for a polycrystal's. The sites fill independently, so solutes neither attract nor repel one another, beyond their own images 7 to 10 Å away. Whether the solute would dissolve or precipitate isn't tested. A site is set aside if the boundary rebuilds around it and stays so without the solute. In the small cell one grain can slide about 1 Å towards a solute. Such sites are kept, and their number is rough. A solute with no preference comes out near −0.05 eV, since the sites that are counted can make several monolayers. A solute with spin starts from one state in each cell, and no lower one is sought. In test cells of non-magnetic metals, of which only Cu's had a grain boundary, other starts lowered none by more than 0.13 eV, except Co in Au (0.7 eV).", "values": [{"property": "volume that one dissolved atom adds", "value": 3.76, "unit": "Å³"}, {"property": "free energy of segregation to the boundaries", "value": -0.165, "unit": "eV"}, {"property": "segregation energy at the deepest site that was calculated", "value": -0.255, "unit": "eV"}], "free_energy_of_segregation_eV_by_kelvin": {"400": -0.171, "500": -0.167, "600": -0.164, "700": -0.163, "800": -0.163, "900": -0.163}, "report": "Cu is fcc here, with a = 3.577 Å and a bulk modulus of 163 GPa.\nIn the grain, Os (in place of one Cu, 12 neighbours at 2.55 Å and the next at 3.59) changes the volume by +3.76 Å³, or +33% of one Cu atom's. The learned potential PET-OMat relaxed that cell, and r²SCAN's forces on it were too small to ask for a further step.\nThe energy to move one Os from the grain to each site, without vibrations, so that a negative one attracts it. The learned potential PET-OMat picked and first relaxed these sites, and r²SCAN in the DFT code relaxed them further wherever its forces asked for that. A site's number names a place in that clean boundary, and is the same for every solute in this metal. Its count can take in other sites that are nearly alike.\n  Σ5(210) tilt, clean 1.04 J/m² at 0 K:\n    -0.26 eV, counted as 7.0 sites/nm² (in place of one Cu, 0.0 Å from site 3, 12 neighbours at 2.60–2.69 Å and the next at 3.52)\n    -0.18 eV, counted as 14.0 sites/nm² (in place of one Cu, 0.0 Å from site 5, with like sites only 2.50 Å apart, 12 neighbours at 2.47–2.62 Å and the next at 3.52)\n    -0.07 eV, counted as 14.0 sites/nm² (in place of one Cu, 0.0 Å from site 4, 12 neighbours at 2.49–2.63 Å and the next at 3.42)\n  Σ9(221) tilt, clean 0.86 J/m² at 0 K:\n    -0.02 eV, counted as 10.4 sites/nm² (in place of one Cu, 0.0 Å from site 11, with like sites only 2.51 Å apart, 12 neighbours at 2.54–2.59 Å and the next at 3.55)\n    -0.01 eV, counted as 10.4 sites/nm² (in place of one Cu, 0.0 Å from site 5, with like sites only 2.53 Å apart, 12 neighbours at 2.52–2.97 Å and the next at 3.46)\n    +0.09 eV, counted as 10.4 sites/nm² (in place of one Cu, 0.0 Å from site 9, with like sites only 2.53 Å apart, 12 neighbours at 2.53–2.59 Å and the next at 3.45)\n  Σ5(100) twist, clean 0.87 J/m² at 0 K:\n    -0.19 eV, counted as 25.0 sites/nm² (in place of one Cu, 0.0 Å from site 3, with like sites only 2.49 Å apart, 12 neighbours at 2.52–2.63 Å and the next at 3.51)\n    -0.19 eV, counted as 6.3 sites/nm² (in place of one Cu, 0.0 Å from site 2, 12 neighbours at 2.62–2.64 Å and the next at 3.53)\n    -0.13 eV, counted as 6.3 sites/nm² (in place of one Cu, 0.0 Å from site 4, 12 neighbours at 2.54–2.57 Å and the next at 3.49)\nTo the three boundaries together, at 550 K and a quarter of a monolayer, the free energy of segregation is -0.17 eV. It would be -0.20 without the vibrations and thermal expansion, which are the learned potential's, on the structures that it relaxed.", "cells": [{"cell": "clean grain", "dft_version": "0.2.0", "k_mesh": [6, 6, 6], "energy_eV": -716173.368090774, "stress_GPa": [[-0.0239, 0.0, -0.0], [0.0, -0.0239, -0.0], [-0.0, -0.0, -0.0239]], "total_site_moment_bohr_magnetons": 0.0, "start_made_by": "the ideal lattice", "start_angstrom": {"symbols": ["Cu", "Cu", "Cu", "Cu", "Cu", "Cu", "Cu", "Cu", "Cu", "Cu", "Cu", "Cu", "Cu", "Cu", "Cu", "Cu", "Cu", "Cu", "Cu", "Cu", "Cu", "Cu", "Cu", "Cu", "Cu", "Cu", "Cu", "Cu", "Cu", "Cu", "Cu", "Cu", "Cu", "Cu", "Cu", "Cu", "Cu", "Cu", "Cu", "Cu", "Cu", "Cu", "Cu", "Cu", "Cu", "Cu", "Cu", "Cu", "Cu", "Cu", "Cu", "Cu", "Cu", "Cu", "Cu", "Cu", "Cu", "Cu", "Cu", "Cu", "Cu", "Cu", "Cu", "Cu", "Cu", "Cu", "Cu", "Cu", "Cu", "Cu", "Cu", "Cu", "Cu", "Cu", "Cu", "Cu", "Cu", "Cu", "Cu", "Cu", "Cu", "Cu", "Cu", "Cu", "Cu", "Cu", "Cu", "Cu", "Cu", "Cu", "Cu", "Cu", "Cu", "Cu", "Cu", "Cu", "Cu", "Cu", "Cu", "Cu", "Cu", "Cu", "Cu", "Cu", "Cu", "Cu", "Cu", "Cu"], "cell": [[10.7304, 0.0, 0.0], [0.0, 10.7304, 0.0], [0.0, 0.0, 10.7304]], "positions": [[0.0, 0.0, 0.0], [0.0, 1.7884, 1.7884], [1.7884, 0.0, 1.7884], [1.7884, 1.7884, 0.0], [0.0, 0.0, 3.5768], [0.0, 1.7884, 5.3652], [1.7884, 0.0, 5.3652], [1.7884, 1.7884, 3.5768], [0.0, 0.0, 7.1536], [0.0, 1.7884, 8.942], [1.7884, 0.0, 8.942], [1.7884, 1.7884, 7.1536], [0.0, 3.5768, 0.0], [0.0, 5.3652, 1.7884], [1.7884, 3.5768, 1.7884], [1.7884, 5.3652, 0.0], [0.0, 3.5768, 3.5768], [0.0, 5.3652, 5.3652], [1.7884, 3.5768, 5.3652], [1.7884, 5.3652, 3.5768], [0.0, 3.5768, 7.1536], [0.0, 5.3652, 8.942], [1.7884, 3.5768, 8.942], [1.7884, 5.3652, 7.1536], [0.0, 7.1536, 0.0], [0.0, 8.942, 1.7884], [1.7884, 7.1536, 1.7884], [1.7884, 8.942, 0.0], [0.0, 7.1536, 3.5768], [0.0, 8.942, 5.3652], [1.7884, 7.1536, 5.3652], [1.7884, 8.942, 3.5768], [0.0, 7.1536, 7.1536], [0.0, 8.942, 8.942], [1.7884, 7.1536, 8.942], [1.7884, 8.942, 7.1536], [3.5768, 0.0, 0.0], [3.5768, 1.7884, 1.7884], [5.3652, 0.0, 1.7884], [5.3652, 1.7884, 0.0], [3.5768, 0.0, 3.5768], [3.5768, 1.7884, 5.3652], [5.3652, 0.0, 5.3652], [5.3652, 1.7884, 3.5768], [3.5768, 0.0, 7.1536], [3.5768, 1.7884, 8.942], [5.3652, 0.0, 8.942], [5.3652, 1.7884, 7.1536], [3.5768, 3.5768, 0.0], [3.5768, 5.3652, 1.7884], [5.3652, 3.5768, 1.7884], [5.3652, 5.3652, 0.0], [3.5768, 3.5768, 3.5768], [3.5768, 5.3652, 5.3652], [5.3652, 3.5768, 5.3652], [5.3652, 5.3652, 3.5768], [3.5768, 3.5768, 7.1536], [3.5768, 5.3652, 8.942], [5.3652, 3.5768, 8.942], [5.3652, 5.3652, 7.1536], [3.5768, 7.1536, 0.0], [3.5768, 8.942, 1.7884], [5.3652, 7.1536, 1.7884], [5.3652, 8.942, 0.0], [3.5768, 7.1536, 3.5768], [3.5768, 8.942, 5.3652], [5.3652, 7.1536, 5.3652], [5.3652, 8.942, 3.5768], [3.5768, 7.1536, 7.1536], [3.5768, 8.942, 8.942], [5.3652, 7.1536, 8.942], [5.3652, 8.942, 7.1536], [7.1536, 0.0, 0.0], [7.1536, 1.7884, 1.7884], [8.942, 0.0, 1.7884], [8.942, 1.7884, 0.0], [7.1536, 0.0, 3.5768], [7.1536, 1.7884, 5.3652], [8.942, 0.0, 5.3652], [8.942, 1.7884, 3.5768], [7.1536, 0.0, 7.1536], [7.1536, 1.7884, 8.942], [8.942, 0.0, 8.942], [8.942, 1.7884, 7.1536], [7.1536, 3.5768, 0.0], [7.1536, 5.3652, 1.7884], [8.942, 3.5768, 1.7884], [8.942, 5.3652, 0.0], [7.1536, 3.5768, 3.5768], [7.1536, 5.3652, 5.3652], [8.942, 3.5768, 5.3652], [8.942, 5.3652, 3.5768], [7.1536, 3.5768, 7.1536], [7.1536, 5.3652, 8.942], [8.942, 3.5768, 8.942], [8.942, 5.3652, 7.1536], [7.1536, 7.1536, 0.0], [7.1536, 8.942, 1.7884], [8.942, 7.1536, 1.7884], [8.942, 8.942, 0.0], [7.1536, 7.1536, 3.5768], [7.1536, 8.942, 5.3652], [8.942, 7.1536, 5.3652], [8.942, 8.942, 3.5768], [7.1536, 7.1536, 7.1536], [7.1536, 8.942, 8.942], [8.942, 7.1536, 8.942], [8.942, 8.942, 7.1536]]}, "relaxed_by_dft_angstrom": {"symbols": ["Cu", "Cu", "Cu", "Cu", "Cu", "Cu", "Cu", "Cu", "Cu", "Cu", "Cu", "Cu", "Cu", "Cu", "Cu", "Cu", "Cu", "Cu", "Cu", "Cu", "Cu", "Cu", "Cu", "Cu", "Cu", "Cu", "Cu", "Cu", "Cu", "Cu", "Cu", "Cu", "Cu", "Cu", "Cu", "Cu", "Cu", "Cu", "Cu", "Cu", "Cu", "Cu", "Cu", "Cu", "Cu", "Cu", "Cu", "Cu", "Cu", "Cu", "Cu", "Cu", "Cu", "Cu", "Cu", "Cu", "Cu", "Cu", "Cu", "Cu", "Cu", "Cu", "Cu", "Cu", "Cu", "Cu", "Cu", "Cu", "Cu", "Cu", "Cu", "Cu", "Cu", "Cu", "Cu", "Cu", "Cu", "Cu", "Cu", "Cu", "Cu", "Cu", "Cu", "Cu", "Cu", "Cu", "Cu", "Cu", "Cu", "Cu", "Cu", "Cu", "Cu", "Cu", "Cu", "Cu", "Cu", "Cu", "Cu", "Cu", "Cu", "Cu", "Cu", "Cu", "Cu", "Cu", "Cu", "Cu"], "cell": [[10.7304, 0.0, 0.0], [0.0, 10.7304, 0.0], [0.0, 0.0, 10.7304]], "positions": [[-0.0, -0.0, -0.0], [-0.0, 1.7884, 1.7884], [1.7884, -0.0, 1.7884], [1.7884, 1.7884, -0.0], [-0.0, -0.0, 3.5768], [-0.0, 1.7884, 5.3652], [1.7884, -0.0, 5.3652], [1.7884, 1.7884, 3.5768], [-0.0, -0.0, 7.1536], [-0.0, 1.7884, 8.942], [1.7884, -0.0, 8.942], [1.7884, 1.7884, 7.1536], [-0.0, 3.5768, -0.0], [-0.0, 5.3652, 1.7884], [1.7884, 3.5768, 1.7884], [1.7884, 5.3652, -0.0], [-0.0, 3.5768, 3.5768], [-0.0, 5.3652, 5.3652], [1.7884, 3.5768, 5.3652], [1.7884, 5.3652, 3.5768], [-0.0, 3.5768, 7.1536], [-0.0, 5.3652, 8.942], [1.7884, 3.5768, 8.942], [1.7884, 5.3652, 7.1536], [-0.0, 7.1536, -0.0], [-0.0, 8.942, 1.7884], [1.7884, 7.1536, 1.7884], [1.7884, 8.942, -0.0], [-0.0, 7.1536, 3.5768], [-0.0, 8.942, 5.3652], [1.7884, 7.1536, 5.3652], [1.7884, 8.942, 3.5768], [-0.0, 7.1536, 7.1536], [-0.0, 8.942, 8.942], [1.7884, 7.1536, 8.942], [1.7884, 8.942, 7.1536], [3.5768, -0.0, -0.0], [3.5768, 1.7884, 1.7884], [5.3652, -0.0, 1.7884], [5.3652, 1.7884, -0.0], [3.5768, -0.0, 3.5768], [3.5768, 1.7884, 5.3652], [5.3652, -0.0, 5.3652], [5.3652, 1.7884, 3.5768], [3.5768, -0.0, 7.1536], [3.5768, 1.7884, 8.942], [5.3652, -0.0, 8.942], [5.3652, 1.7884, 7.1536], [3.5768, 3.5768, -0.0], [3.5768, 5.3652, 1.7884], [5.3652, 3.5768, 1.7884], [5.3652, 5.3652, -0.0], [3.5768, 3.5768, 3.5768], [3.5768, 5.3652, 5.3652], [5.3652, 3.5768, 5.3652], [5.3652, 5.3652, 3.5768], [3.5768, 3.5768, 7.1536], [3.5768, 5.3652, 8.942], [5.3652, 3.5768, 8.942], [5.3652, 5.3652, 7.1536], [3.5768, 7.1536, -0.0], [3.5768, 8.942, 1.7884], [5.3652, 7.1536, 1.7884], [5.3652, 8.942, -0.0], [3.5768, 7.1536, 3.5768], [3.5768, 8.942, 5.3652], [5.3652, 7.1536, 5.3652], [5.3652, 8.942, 3.5768], [3.5768, 7.1536, 7.1536], [3.5768, 8.942, 8.942], [5.3652, 7.1536, 8.942], [5.3652, 8.942, 7.1536], [7.1536, -0.0, -0.0], [7.1536, 1.7884, 1.7884], [8.942, -0.0, 1.7884], [8.942, 1.7884, -0.0], [7.1536, -0.0, 3.5768], [7.1536, 1.7884, 5.3652], [8.942, -0.0, 5.3652], [8.942, 1.7884, 3.5768], [7.1536, -0.0, 7.1536], [7.1536, 1.7884, 8.942], [8.942, -0.0, 8.942], [8.942, 1.7884, 7.1536], [7.1536, 3.5768, -0.0], [7.1536, 5.3652, 1.7884], [8.942, 3.5768, 1.7884], [8.942, 5.3652, -0.0], [7.1536, 3.5768, 3.5768], [7.1536, 5.3652, 5.3652], [8.942, 3.5768, 5.3652], [8.942, 5.3652, 3.5768], [7.1536, 3.5768, 7.1536], [7.1536, 5.3652, 8.942], [8.942, 3.5768, 8.942], [8.942, 5.3652, 7.1536], [7.1536, 7.1536, -0.0], [7.1536, 8.942, 1.7884], [8.942, 7.1536, 1.7884], [8.942, 8.942, -0.0], [7.1536, 7.1536, 3.5768], [7.1536, 8.942, 5.3652], [8.942, 7.1536, 5.3652], [8.942, 8.942, 3.5768], [7.1536, 7.1536, 7.1536], [7.1536, 8.942, 8.942], [8.942, 7.1536, 8.942], [8.942, 8.942, 7.1536]]}}, {"cell": "grain with one Os", "site": "in place of one Cu, 12 neighbours at 2.55 Å and the next at 3.59", "energy_from_the_grain_eV": 0.0, "dft_version": "0.2.0", "k_mesh": [6, 6, 6], "energy_eV": -720938.2152380046, "stress_GPa": [[-0.5206, -0.0, 0.0], [-0.0, -0.5206, -0.0], [0.0, -0.0, -0.5206]], "total_site_moment_bohr_magnetons": 0.0, "start_made_by": "relaxation in the learned potential PET-OMat", "start_angstrom": {"symbols": ["Os", "Cu", "Cu", "Cu", "Cu", "Cu", "Cu", "Cu", "Cu", "Cu", "Cu", "Cu", "Cu", "Cu", "Cu", "Cu", "Cu", "Cu", "Cu", "Cu", "Cu", "Cu", "Cu", "Cu", "Cu", "Cu", "Cu", "Cu", "Cu", "Cu", "Cu", "Cu", "Cu", "Cu", "Cu", "Cu", "Cu", "Cu", "Cu", "Cu", "Cu", "Cu", "Cu", "Cu", "Cu", "Cu", "Cu", "Cu", "Cu", "Cu", "Cu", "Cu", "Cu", "Cu", "Cu", "Cu", "Cu", "Cu", "Cu", "Cu", "Cu", "Cu", "Cu", "Cu", "Cu", "Cu", "Cu", "Cu", "Cu", "Cu", "Cu", "Cu", "Cu", "Cu", "Cu", "Cu", "Cu", "Cu", "Cu", "Cu", "Cu", "Cu", "Cu", "Cu", "Cu", "Cu", "Cu", "Cu", "Cu", "Cu", "Cu", "Cu", "Cu", "Cu", "Cu", "Cu", "Cu", "Cu", "Cu", "Cu", "Cu", "Cu", "Cu", "Cu", "Cu", "Cu", "Cu", "Cu"], "cell": [[10.7304, 0.0, 0.0], [0.0, 10.7304, 0.0], [0.0, 0.0, 10.7304]], "positions": [[0.001141, 0.002503, 0.005775], [0.001141, 1.808365, 1.811637], [1.807003, 0.002503, 1.811637], [1.807003, 1.808365, 0.005775], [0.001141, 0.002503, 3.591857], [0.001141, 1.794032, 5.370975], [1.79267, 0.002503, 5.370975], [1.794145, 1.795507, 3.590479], [0.001141, 0.002503, 7.150093], [0.001141, 1.808365, 8.930313], [1.807003, 0.002503, 8.930313], [1.794145, 1.795507, 7.151471], [0.001141, 3.588585, 0.005775], [0.001141, 5.367703, 1.797304], [1.794145, 3.587207, 1.798778], [1.79267, 5.367703, 0.005775], [0.001141, 3.583448, 3.58672], [0.001141, 5.367703, 5.370975], [1.791353, 3.582715, 5.370975], [1.791353, 5.367703, 3.585987], [0.001141, 3.583448, 7.15523], [0.001141, 5.367703, 8.944646], [1.794145, 3.587207, 8.943172], [1.791353, 5.367703, 7.155963], [0.001141, 7.146821, 0.005775], [0.001141, 8.927041, 1.811637], [1.794145, 7.148199, 1.798778], [1.807003, 8.927041, 0.005775], [0.001141, 7.151958, 3.58672], [0.001141, 8.941374, 5.370975], [1.791353, 7.152691, 5.370975], [1.794145, 8.9399, 3.590479], [0.001141, 7.151958, 7.15523], [0.001141, 8.927041, 8.930313], [1.794145, 7.148199, 8.943172], [1.794145, 8.9399, 7.151471], [3.587223, 0.002503, 0.005775], [3.585846, 1.795507, 1.798778], [5.366341, 0.002503, 1.797304], [5.366341, 1.794032, 0.005775], [3.582086, 0.002503, 3.58672], [3.581354, 1.792714, 5.370975], [5.366341, 0.002503, 5.370975], [5.366341, 1.792714, 3.585987], [3.582086, 0.002503, 7.15523], [3.585846, 1.795507, 8.943172], [5.366341, 0.002503, 8.944646], [5.366341, 1.792714, 7.155963], [3.582086, 3.583448, 0.005775], [3.581354, 5.367703, 1.795986], [5.366341, 3.582715, 1.795986], [5.366341, 5.367703, 0.005775], [3.580744, 3.582106, 3.585377], [3.579863, 5.367703, 5.370975], [5.366341, 3.581225, 5.370975], [5.366341, 5.367703, 3.584497], [3.580744, 3.582106, 7.156573], [3.581354, 5.367703, 8.945964], [5.366341, 3.582715, 8.945964], [5.366341, 5.367703, 7.157453], [3.582086, 7.151958, 0.005775], [3.585846, 8.9399, 1.798778], [5.366341, 7.152691, 1.795986], [5.366341, 8.941374, 0.005775], [3.580744, 7.153301, 3.585377], [3.581354, 8.942692, 5.370975], [5.366341, 7.154181, 5.370975], [5.366341, 8.942692, 3.585987], [3.580744, 7.153301, 7.156573], [3.585846, 8.9399, 8.943172], [5.366341, 7.152691, 8.945964], [5.366341, 8.942692, 7.155963], [7.14546, 0.002503, 0.005775], [7.146837, 1.795507, 1.798778], [8.92568, 0.002503, 1.811637], [8.92568, 1.808365, 0.005775], [7.150597, 0.002503, 3.58672], [7.151329, 1.792714, 5.370975], [8.940013, 0.002503, 5.370975], [8.938538, 1.795507, 3.590479], [7.150597, 0.002503, 7.15523], [7.146837, 1.795507, 8.943172], [8.92568, 0.002503, 8.930313], [8.938538, 1.795507, 7.151471], [7.150597, 3.583448, 0.005775], [7.151329, 5.367703, 1.795986], [8.938538, 3.587207, 1.798778], [8.940013, 5.367703, 0.005775], [7.151939, 3.582106, 3.585377], [7.15282, 5.367703, 5.370975], [8.94133, 3.582715, 5.370975], [8.94133, 5.367703, 3.585987], [7.151939, 3.582106, 7.156573], [7.151329, 5.367703, 8.945964], [8.938538, 3.587207, 8.943172], [8.94133, 5.367703, 7.155963], [7.150597, 7.151958, 0.005775], [7.146837, 8.9399, 1.798778], [8.938538, 7.148199, 1.798778], [8.92568, 8.927041, 0.005775], [7.151939, 7.153301, 3.585377], [7.151329, 8.942692, 5.370975], [8.94133, 7.152691, 5.370975], [8.938538, 8.9399, 3.590479], [7.151939, 7.153301, 7.156573], [7.146837, 8.9399, 8.943172], [8.938538, 7.148199, 8.943172], [8.938538, 8.9399, 7.151471]]}, "relaxed_by_dft_angstrom": {"symbols": ["Os", "Cu", "Cu", "Cu", "Cu", "Cu", "Cu", "Cu", "Cu", "Cu", "Cu", "Cu", "Cu", "Cu", "Cu", "Cu", "Cu", "Cu", "Cu", "Cu", "Cu", "Cu", "Cu", "Cu", "Cu", "Cu", "Cu", "Cu", "Cu", "Cu", "Cu", "Cu", "Cu", "Cu", "Cu", "Cu", "Cu", "Cu", "Cu", "Cu", "Cu", "Cu", "Cu", "Cu", "Cu", "Cu", "Cu", "Cu", "Cu", "Cu", "Cu", "Cu", "Cu", "Cu", "Cu", "Cu", "Cu", "Cu", "Cu", "Cu", "Cu", "Cu", "Cu", "Cu", "Cu", "Cu", "Cu", "Cu", "Cu", "Cu", "Cu", "Cu", "Cu", "Cu", "Cu", "Cu", "Cu", "Cu", "Cu", "Cu", "Cu", "Cu", "Cu", "Cu", "Cu", "Cu", "Cu", "Cu", "Cu", "Cu", "Cu", "Cu", "Cu", "Cu", "Cu", "Cu", "Cu", "Cu", "Cu", "Cu", "Cu", "Cu", "Cu", "Cu", "Cu", "Cu", "Cu", "Cu"], "cell": [[10.7304, 0.0, 0.0], [0.0, 10.7304, 0.0], [0.0, 0.0, 10.7304]], "positions": [[0.001141, 0.002503, 0.005775], [0.001141, 1.808365, 1.811637], [1.807003, 0.002503, 1.811637], [1.807003, 1.808365, 0.005775], [0.001141, 0.002503, 3.591857], [0.001141, 1.794032, 5.370975], [1.79267, 0.002503, 5.370975], [1.794145, 1.795506, 3.590479], [0.001141, 0.002503, 7.150093], [0.001141, 1.808365, 8.930313], [1.807003, 0.002503, 8.930313], [1.794145, 1.795506, 7.151471], [0.001141, 3.588585, 0.005775], [0.001141, 5.367703, 1.797304], [1.794145, 3.587207, 1.798778], [1.79267, 5.367703, 0.005775], [0.001141, 3.583448, 3.58672], [0.001141, 5.367703, 5.370975], [1.791353, 3.582715, 5.370975], [1.791353, 5.367703, 3.585987], [0.001141, 3.583448, 7.15523], [0.001141, 5.367703, 8.944646], [1.794145, 3.587207, 8.943172], [1.791353, 5.367703, 7.155963], [0.001141, 7.146821, 0.005775], [0.001141, 8.927041, 1.811637], [1.794145, 7.148199, 1.798778], [1.807003, 8.927041, 0.005775], [0.001141, 7.151958, 3.58672], [0.001141, 8.941374, 5.370975], [1.791353, 7.152691, 5.370975], [1.794145, 8.9399, 3.590479], [0.001141, 7.151958, 7.15523], [0.001141, 8.927041, 8.930313], [1.794145, 7.148199, 8.943172], [1.794145, 8.9399, 7.151471], [3.587223, 0.002503, 0.005775], [3.585846, 1.795506, 1.798778], [5.366341, 0.002503, 1.797304], [5.366341, 1.794032, 0.005775], [3.582086, 0.002503, 3.58672], [3.581353, 1.792714, 5.370975], [5.366341, 0.002503, 5.370975], [5.366341, 1.792714, 3.585987], [3.582086, 0.002503, 7.15523], [3.585846, 1.795506, 8.943172], [5.366341, 0.002503, 8.944646], [5.366341, 1.792714, 7.155963], [3.582086, 3.583448, 0.005775], [3.581353, 5.367703, 1.795986], [5.366341, 3.582715, 1.795986], [5.366341, 5.367703, 0.005775], [3.580744, 3.582105, 3.585377], [3.579863, 5.367703, 5.370975], [5.366341, 3.581225, 5.370975], [5.366341, 5.367703, 3.584497], [3.580744, 3.582105, 7.156573], [3.581353, 5.367703, 8.945964], [5.366341, 3.582715, 8.945964], [5.366341, 5.367703, 7.157453], [3.582086, 7.151958, 0.005775], [3.585846, 8.9399, 1.798778], [5.366341, 7.152691, 1.795986], [5.366341, 8.941374, 0.005775], [3.580744, 7.153301, 3.585377], [3.581353, 8.942692, 5.370975], [5.366341, 7.154181, 5.370975], [5.366341, 8.942692, 3.585987], [3.580744, 7.153301, 7.156573], [3.585846, 8.9399, 8.943172], [5.366341, 7.152691, 8.945964], [5.366341, 8.942692, 7.155963], [7.145459, 0.002503, 0.005775], [7.146837, 1.795506, 1.798778], [8.92568, 0.002503, 1.811637], [8.92568, 1.808365, 0.005775], [7.150596, 0.002503, 3.58672], [7.151329, 1.792714, 5.370975], [8.940012, 0.002503, 5.370975], [8.938538, 1.795506, 3.590479], [7.150596, 0.002503, 7.15523], [7.146837, 1.795506, 8.943172], [8.92568, 0.002503, 8.930313], [8.938538, 1.795506, 7.151471], [7.150596, 3.583448, 0.005775], [7.151329, 5.367703, 1.795986], [8.938538, 3.587207, 1.798778], [8.940012, 5.367703, 0.005775], [7.151939, 3.582105, 3.585377], [7.15282, 5.367703, 5.370975], [8.94133, 3.582715, 5.370975], [8.94133, 5.367703, 3.585987], [7.151939, 3.582105, 7.156573], [7.151329, 5.367703, 8.945964], [8.938538, 3.587207, 8.943172], [8.94133, 5.367703, 7.155963], [7.150596, 7.151958, 0.005775], [7.146837, 8.9399, 1.798778], [8.938538, 7.148199, 1.798778], [8.92568, 8.927041, 0.005775], [7.151939, 7.153301, 3.585377], [7.151329, 8.942692, 5.370975], [8.94133, 7.152691, 5.370975], [8.938538, 8.9399, 3.590479], [7.151939, 7.153301, 7.156573], [7.146837, 8.9399, 8.943172], [8.938538, 7.148199, 8.943172], [8.938538, 8.9399, 7.151471]]}}, {"cell": "clean Σ5(210) tilt boundary", "dft_version": "0.2.0", "k_mesh": [5, 4, 2], "energy_eV": -583541.2245810655, "stress_GPa": [[1.6863, 0.0022, -0.0422], [0.0022, 2.2322, -0.0148], [-0.0422, -0.0148, 0.4077]], "total_site_moment_bohr_magnetons": 0.0, "start_made_by": "relaxation in the learned potential PET-OMat", "start_angstrom": {"symbols": ["Cu", "Cu", "Cu", "Cu", "Cu", "Cu", "Cu", "Cu", "Cu", "Cu", "Cu", "Cu", "Cu", "Cu", "Cu", "Cu", "Cu", "Cu", "Cu", "Cu", "Cu", "Cu", "Cu", "Cu", "Cu", "Cu", "Cu", "Cu", "Cu", "Cu", "Cu", "Cu", "Cu", "Cu", "Cu", "Cu", "Cu", "Cu", "Cu", "Cu", "Cu", "Cu", "Cu", "Cu", "Cu", "Cu", "Cu", "Cu", "Cu", "Cu", "Cu", "Cu", "Cu", "Cu", "Cu", "Cu", "Cu", "Cu", "Cu", "Cu", "Cu", "Cu", "Cu", "Cu", "Cu", "Cu", "Cu", "Cu", "Cu", "Cu", "Cu", "Cu", "Cu", "Cu", "Cu", "Cu", "Cu", "Cu", "Cu", "Cu", "Cu", "Cu", "Cu", "Cu", "Cu", "Cu", "Cu", "Cu"], "cell": [[7.1536, 0.0, 0.0], [0.0, 7.997968, -0.0], [1.758593, 0.866447, 18.300013]], "positions": [[3.562939, 0.94351, 14.136372], [5.345896, 2.512504, 15.267033], [3.558247, 4.099285, 15.811182], [3.557075, 1.659672, 16.693875], [5.344671, 3.305756, 17.542357], [7.162472, 0.019972, 0.011272], [1.796867, 1.599619, 0.7802], [3.584463, 3.245703, 1.628682], [3.583291, 0.806091, 2.511375], [1.795642, 2.392871, 3.055524], [1.790199, 7.960849, 4.186185], [5.35631, 2.478692, 12.999108], [3.5673, 4.066663, 12.468196], [3.568505, 1.630725, 11.571535], [5.35801, 3.269943, 10.727348], [1.781552, 0.850951, 9.980081], [3.570769, 2.452688, 9.161279], [5.359986, 4.054424, 8.342476], [1.783528, 1.635432, 7.595209], [3.573033, 3.27465, 6.751022], [3.574239, 0.838712, 5.854361], [1.785228, 2.426683, 5.32345], [5.351339, 4.942494, 14.136372], [7.134296, 6.511488, 15.267033], [5.346647, 8.098268, 15.811182], [5.345475, 5.658656, 16.693875], [7.133071, 7.30474, 17.542357], [1.797272, 4.018956, 0.011272], [3.585267, 5.598603, 0.7802], [5.372863, 7.244687, 1.628682], [5.371691, 4.805074, 2.511375], [3.584042, 6.391855, 3.055524], [3.578599, 3.961865, 4.186185], [7.14471, 6.477676, 12.999108], [5.3557, 8.065647, 12.468196], [5.356905, 5.629709, 11.571535], [7.14641, 7.268927, 10.727348], [3.569952, 4.849935, 9.980081], [5.359169, 6.451671, 9.161279], [7.148386, 8.053408, 8.342476], [3.571928, 5.634416, 7.595209], [5.361433, 7.273634, 6.751022], [5.362639, 4.837696, 5.854361], [3.573628, 6.425667, 5.32345], [7.139739, 0.94351, 14.136372], [1.769096, 2.512504, 15.267033], [7.135047, 4.099285, 15.811182], [7.133875, 1.659672, 16.693875], [1.767871, 3.305756, 17.542357], [3.585672, 0.019972, 0.011272], [5.373667, 1.599619, 0.7802], [7.161263, 3.245703, 1.628682], [7.160091, 0.806091, 2.511375], [5.372442, 2.392871, 3.055524], [5.366999, 7.960849, 4.186185], [1.77951, 2.478692, 12.999108], [7.1441, 4.066663, 12.468196], [7.145305, 1.630725, 11.571535], [1.78121, 3.269943, 10.727348], [5.358352, 0.850951, 9.980081], [7.147569, 2.452688, 9.161279], [1.783186, 4.054424, 8.342476], [5.360328, 1.635432, 7.595209], [7.149833, 3.27465, 6.751022], [7.151039, 0.838712, 5.854361], [5.362028, 2.426683, 5.32345], [1.774539, 4.942494, 14.136372], [3.557496, 6.511488, 15.267033], [1.769847, 8.098268, 15.811182], [1.768675, 5.658656, 16.693875], [3.556271, 7.30474, 17.542357], [5.374072, 4.018956, 0.011272], [7.162067, 5.598603, 0.7802], [1.796063, 7.244687, 1.628682], [1.794891, 4.805074, 2.511375], [7.160842, 6.391855, 3.055524], [7.155399, 3.961865, 4.186185], [3.56791, 6.477676, 12.999108], [1.7789, 8.065647, 12.468196], [1.780105, 5.629709, 11.571535], [3.56961, 7.268927, 10.727348], [7.146752, 4.849935, 9.980081], [1.782369, 6.451671, 9.161279], [3.571586, 8.053408, 8.342476], [7.148728, 5.634416, 7.595209], [1.784633, 7.273634, 6.751022], [1.785839, 4.837696, 5.854361], [7.150428, 6.425667, 5.32345]]}, "relaxed_by_dft_angstrom": {"symbols": ["Cu", "Cu", "Cu", "Cu", "Cu", "Cu", "Cu", "Cu", "Cu", "Cu", "Cu", "Cu", "Cu", "Cu", "Cu", "Cu", "Cu", "Cu", "Cu", "Cu", "Cu", "Cu", "Cu", "Cu", "Cu", "Cu", "Cu", "Cu", "Cu", "Cu", "Cu", "Cu", "Cu", "Cu", "Cu", "Cu", "Cu", "Cu", "Cu", "Cu", "Cu", "Cu", "Cu", "Cu", "Cu", "Cu", "Cu", "Cu", "Cu", "Cu", "Cu", "Cu", "Cu", "Cu", "Cu", "Cu", "Cu", "Cu", "Cu", "Cu", "Cu", "Cu", "Cu", "Cu", "Cu", "Cu", "Cu", "Cu", "Cu", "Cu", "Cu", "Cu", "Cu", "Cu", "Cu", "Cu", "Cu", "Cu", "Cu", "Cu", "Cu", "Cu", "Cu", "Cu", "Cu", "Cu", "Cu", "Cu"], "cell": [[7.1536, 0.0, 0.0], [0.0, 7.997968, 0.0], [1.758593, 0.866447, 18.300013]], "positions": [[3.562939, 0.94351, 14.136372], [5.345896, 2.512504, 15.267033], [3.558247, 4.099284, 15.811182], [3.557075, 1.659672, 16.693875], [5.344671, 3.305756, 17.542357], [7.162473, 0.019972, 0.011272], [1.796867, 1.599619, 0.7802], [3.584463, 3.245703, 1.628682], [3.583291, 0.806091, 2.511375], [1.795642, 2.392871, 3.055524], [1.790199, 7.960849, 4.186185], [5.35631, 2.478692, 12.999108], [3.5673, 4.066663, 12.468196], [3.568505, 1.630725, 11.571535], [5.35801, 3.269943, 10.727348], [1.781552, 0.850951, 9.980081], [3.570769, 2.452687, 9.161279], [5.359986, 4.054424, 8.342476], [1.783528, 1.635432, 7.595209], [3.573033, 3.27465, 6.751022], [3.574239, 0.838712, 5.854361], [1.785228, 2.426683, 5.32345], [5.351339, 4.942494, 14.136372], [7.134296, 6.511488, 15.267033], [5.346647, 8.098268, 15.811182], [5.345475, 5.658656, 16.693875], [7.133071, 7.30474, 17.542357], [1.797273, 4.018956, 0.011272], [3.585267, 5.598603, 0.7802], [5.372863, 7.244687, 1.628682], [5.371691, 4.805075, 2.511375], [3.584042, 6.391855, 3.055524], [3.578599, 3.961865, 4.186185], [7.14471, 6.477676, 12.999108], [5.3557, 8.065647, 12.468196], [5.356905, 5.629709, 11.571535], [7.14641, 7.268927, 10.727348], [3.569952, 4.849935, 9.980081], [5.359169, 6.451672, 9.161279], [7.148386, 8.053408, 8.342476], [3.571928, 5.634416, 7.595209], [5.361433, 7.273634, 6.751022], [5.362639, 4.837696, 5.854361], [3.573628, 6.425667, 5.32345], [7.139739, 0.94351, 14.136372], [1.769096, 2.512504, 15.267033], [7.135047, 4.099284, 15.811182], [7.133875, 1.659672, 16.693875], [1.767871, 3.305756, 17.542357], [3.585673, 0.019972, 0.011272], [5.373667, 1.599619, 0.7802], [7.161263, 3.245703, 1.628682], [7.160091, 0.806091, 2.511375], [5.372442, 2.392871, 3.055524], [5.366999, 7.960849, 4.186185], [1.77951, 2.478692, 12.999108], [7.1441, 4.066663, 12.468196], [7.145305, 1.630725, 11.571535], [1.78121, 3.269943, 10.727348], [5.358352, 0.850951, 9.980081], [7.147569, 2.452687, 9.161279], [1.783186, 4.054424, 8.342476], [5.360328, 1.635432, 7.595209], [7.149833, 3.27465, 6.751022], [7.151039, 0.838712, 5.854361], [5.362028, 2.426683, 5.32345], [1.774539, 4.942494, 14.136372], [3.557496, 6.511488, 15.267033], [1.769847, 8.098268, 15.811182], [1.768675, 5.658656, 16.693875], [3.556271, 7.30474, 17.542357], [5.374073, 4.018956, 0.011272], [7.162067, 5.598603, 0.7802], [1.796063, 7.244687, 1.628682], [1.794891, 4.805075, 2.511375], [7.160842, 6.391855, 3.055524], [7.155399, 3.961865, 4.186185], [3.56791, 6.477676, 12.999108], [1.7789, 8.065647, 12.468196], [1.780105, 5.629709, 11.571535], [3.56961, 7.268927, 10.727348], [7.146752, 4.849935, 9.980081], [1.782369, 6.451672, 9.161279], [3.571586, 8.053408, 8.342476], [7.148728, 5.634416, 7.595209], [1.784633, 7.273634, 6.751022], [1.785839, 4.837696, 5.854361], [7.150428, 6.425667, 5.32345]]}}, {"cell": "Σ5(210) tilt boundary with one Os", "site": "in place of one Cu, 0.0 Å from site 3, 12 neighbours at 2.60–2.69 Å and the next at 3.52", "energy_from_the_grain_eV": -0.255, "dft_version": "0.2.0", "k_mesh": [5, 4, 2], "energy_eV": -588306.3298050805, "stress_GPa": [[1.4725, -0.0086, -0.0472], [-0.0086, 2.2163, 0.0742], [-0.0472, 0.0742, 0.0082]], "total_site_moment_bohr_magnetons": 0.0, "start_made_by": "relaxation in the learned potential PET-OMat", "start_angstrom": {"symbols": ["Cu", "Cu", "Cu", "Cu", "Cu", "Cu", "Cu", "Cu", "Cu", "Cu", "Cu", "Cu", "Cu", "Cu", "Cu", "Cu", "Cu", "Cu", "Cu", "Cu", "Cu", "Cu", "Cu", "Cu", "Cu", "Cu", "Cu", "Cu", "Cu", "Cu", "Cu", "Cu", "Cu", "Cu", "Cu", "Cu", "Cu", "Cu", "Cu", "Cu", "Cu", "Cu", "Cu", "Cu", "Cu", "Cu", "Cu", "Cu", "Cu", "Cu", "Cu", "Cu", "Cu", "Cu", "Cu", "Cu", "Cu", "Cu", "Cu", "Cu", "Cu", "Cu", "Cu", "Cu", "Cu", "Cu", "Cu", "Cu", "Cu", "Cu", "Cu", "Cu", "Cu", "Cu", "Cu", "Cu", "Os", "Cu", "Cu", "Cu", "Cu", "Cu", "Cu", "Cu", "Cu", "Cu", "Cu", "Cu"], "cell": [[7.1536, 0.0, 0.0], [0.0, 7.997968, 0.0], [1.758593, 0.866447, 18.300013]], "positions": [[3.565299, 0.944198, 14.142499], [5.345927, 2.507453, 15.270927], [3.558647, 4.096146, 15.804622], [3.555128, 1.662421, 16.699385], [5.344124, 3.306287, 17.538934], [7.161271, 0.025278, 0.019211], [1.793613, 1.603568, 0.784856], [3.582841, 3.236995, 1.618794], [3.58122, 0.822473, 2.507318], [1.788627, 2.406749, 3.061202], [1.799372, 7.972385, 4.191494], [5.358016, 2.482296, 13.005448], [3.566391, 4.069529, 12.478448], [3.5685, 1.632474, 11.581852], [5.359092, 3.271879, 10.73869], [1.781105, 0.853828, 9.988968], [3.571306, 2.45237, 9.178521], [5.358973, 4.056303, 8.360381], [1.782855, 1.635511, 7.604465], [3.574014, 3.261396, 6.774324], [3.575199, 0.849036, 5.872394], [1.784893, 2.432359, 5.332021], [5.352737, 4.943118, 14.138484], [7.133043, 6.512524, 15.271446], [5.345146, 8.096889, 15.821564], [5.344891, 5.658218, 16.694346], [7.131866, 7.308979, 17.545566], [1.79726, 4.020729, 0.003448], [3.583465, 5.603678, 0.781777], [5.378684, 7.252633, 1.633539], [5.34395, 4.813983, 2.49652], [3.58217, 6.418824, 3.05803], [3.578293, 3.983427, 4.191739], [7.144289, 6.481255, 13.003852], [5.355557, 8.068828, 12.473069], [5.356755, 5.63309, 11.578284], [7.147412, 7.273125, 10.734239], [3.570659, 4.852649, 9.991623], [5.358848, 6.456458, 9.1693], [7.1489, 8.057647, 8.346981], [3.572809, 5.637549, 7.603742], [5.372195, 7.277304, 6.755248], [5.335911, 4.840624, 5.880814], [3.574571, 6.448635, 5.331237], [7.137946, 0.941405, 14.143018], [1.768501, 2.508736, 15.271945], [7.134332, 4.096744, 15.805612], [7.134626, 1.660782, 16.69855], [1.766716, 3.309411, 17.546813], [3.584959, 0.023122, 0.016421], [5.374638, 1.602905, 0.784587], [7.159703, 3.2615, 1.631551], [7.159251, 0.797948, 2.533036], [5.37572, 2.405051, 3.060551], [5.358405, 7.971408, 4.19097], [1.778152, 2.48165, 13.005951], [7.145705, 4.0705, 12.47109], [7.146109, 1.632561, 11.580007], [1.781225, 3.27223, 10.738726], [5.360094, 0.85383, 9.988591], [7.14827, 2.455985, 9.167974], [1.786276, 4.056213, 8.359976], [5.363043, 1.63603, 7.604409], [7.151127, 3.284668, 6.762079], [7.152661, 0.824142, 5.840935], [5.365794, 2.433006, 5.331768], [1.773095, 4.945256, 14.143662], [3.55794, 6.510418, 15.271855], [1.770565, 8.097428, 15.814458], [1.767755, 5.657262, 16.694749], [3.555698, 7.309155, 17.54551], [5.371904, 4.021126, 0.004267], [7.16154, 5.604988, 0.769772], [1.787241, 7.25265, 1.633293], [1.819425, 4.814385, 2.496747], [7.159299, 6.36073, 3.060366], [7.154993, 3.959063, 4.194858], [3.568398, 6.481908, 13.004738], [1.779506, 8.068948, 12.477825], [1.78094, 5.633303, 11.579394], [3.569722, 7.272557, 10.733822], [7.147264, 4.852884, 9.989262], [1.784433, 6.456357, 9.169553], [3.572414, 8.054231, 8.348969], [7.149675, 5.640784, 7.616347], [1.775787, 7.277345, 6.755036], [1.814146, 4.840397, 5.879874], [7.151374, 6.381564, 5.3232]]}, "relaxed_by_dft_angstrom": {"symbols": ["Cu", "Cu", "Cu", "Cu", "Cu", "Cu", "Cu", "Cu", "Cu", "Cu", "Cu", "Cu", "Cu", "Cu", "Cu", "Cu", "Cu", "Cu", "Cu", "Cu", "Cu", "Cu", "Cu", "Cu", "Cu", "Cu", "Cu", "Cu", "Cu", "Cu", "Cu", "Cu", "Cu", "Cu", "Cu", "Cu", "Cu", "Cu", "Cu", "Cu", "Cu", "Cu", "Cu", "Cu", "Cu", "Cu", "Cu", "Cu", "Cu", "Cu", "Cu", "Cu", "Cu", "Cu", "Cu", "Cu", "Cu", "Cu", "Cu", "Cu", "Cu", "Cu", "Cu", "Cu", "Cu", "Cu", "Cu", "Cu", "Cu", "Cu", "Cu", "Cu", "Cu", "Cu", "Cu", "Cu", "Os", "Cu", "Cu", "Cu", "Cu", "Cu", "Cu", "Cu", "Cu", "Cu", "Cu", "Cu"], "cell": [[7.1536, 0.0, 0.0], [0.0, 7.997968, 0.0], [1.758593, 0.866447, 18.300013]], "positions": [[3.565143, 0.938018, 14.144943], [5.34507, 2.501942, 15.267825], [3.557227, 4.091327, 15.816436], [3.553869, 1.661869, 16.70202], [5.34472, 3.301831, 17.537084], [7.161066, 0.02687, 0.019519], [1.792494, 1.607852, 0.786702], [3.583132, 3.241812, 1.615556], [3.581093, 0.824567, 2.490931], [1.793566, 2.411807, 3.061797], [1.804206, 7.981615, 4.192122], [5.35688, 2.480145, 13.00554], [3.567183, 4.067525, 12.463503], [3.569736, 1.632402, 11.584736], [5.360512, 3.270983, 10.738539], [1.78012, 0.854888, 9.989758], [3.571636, 2.451003, 9.180754], [5.358399, 4.056874, 8.359493], [1.782337, 1.63836, 7.605042], [3.573974, 3.265374, 6.777029], [3.57497, 0.846045, 5.886327], [1.790471, 2.43329, 5.33454], [5.350494, 4.936696, 14.138532], [7.133506, 6.508192, 15.268629], [5.345797, 8.094086, 15.834798], [5.34572, 5.652597, 16.691008], [7.134285, 7.308435, 17.542029], [1.797195, 4.020922, 0.001494], [3.584734, 5.609621, 0.774488], [5.380094, 7.255355, 1.633849], [5.343933, 4.818026, 2.474257], [3.58252, 6.421572, 3.057397], [3.578464, 3.994867, 4.191853], [7.144623, 6.475674, 13.004135], [5.355728, 8.065915, 12.466048], [5.356759, 5.633487, 11.579308], [7.147408, 7.271169, 10.735508], [3.571227, 4.85158, 9.991563], [5.360983, 6.458736, 9.169467], [7.149376, 8.0582, 8.346762], [3.573406, 5.644804, 7.609351], [5.373407, 7.278355, 6.751838], [5.337647, 4.841755, 5.898998], [3.574152, 6.445791, 5.329446], [7.137335, 0.936489, 14.144099], [1.769894, 2.502052, 15.265926], [7.135095, 4.09189, 15.808563], [7.136529, 1.663055, 16.700118], [1.766283, 3.307404, 17.542253], [3.58513, 0.024144, 0.013614], [5.3754, 1.606678, 0.788257], [7.158358, 3.261852, 1.62641], [7.158885, 0.807396, 2.528351], [5.36859, 2.411293, 3.063182], [5.351519, 7.982845, 4.190713], [1.779697, 2.477525, 13.004173], [7.145485, 4.067645, 12.462742], [7.145128, 1.629617, 11.587097], [1.78008, 3.270376, 10.73813], [5.361102, 0.854641, 9.990485], [7.148433, 2.456007, 9.173918], [1.786676, 4.057409, 8.360889], [5.363882, 1.637928, 7.606214], [7.151739, 3.28036, 6.769979], [7.151829, 0.829651, 5.847707], [5.360169, 2.433373, 5.336416], [1.776223, 4.936652, 14.141528], [3.558105, 6.506852, 15.27119], [1.769685, 8.094404, 15.827635], [1.767567, 5.654569, 16.692278], [3.554526, 7.30732, 17.544696], [5.371887, 4.019926, -0.001838], [7.159554, 5.608242, 0.7664], [1.785271, 7.255385, 1.634499], [1.819308, 4.817888, 2.476041], [7.158602, 6.366595, 3.059847], [7.154975, 3.942081, 4.198065], [3.56821, 6.478091, 13.006352], [1.779913, 8.066207, 12.465406], [1.781244, 5.632286, 11.58091], [3.569847, 7.271429, 10.733628], [7.147023, 4.852509, 9.98962], [1.781743, 6.45699, 9.172092], [3.572003, 8.055954, 8.350328], [7.150024, 5.642795, 7.616725], [1.774749, 7.277621, 6.754757], [1.81314, 4.841685, 5.900749], [7.152097, 6.386317, 5.320619]]}}, {"cell": "Σ5(210) tilt boundary with one Os", "site": "in place of one Cu, 0.0 Å from site 5, with like sites only 2.50 Å apart, 12 neighbours at 2.47–2.62 Å and the next at 3.52", "energy_from_the_grain_eV": -0.181, "dft_version": "0.2.0", "k_mesh": [5, 4, 2], "energy_eV": -588306.2522891561, "stress_GPa": [[1.1408, -0.0083, -0.0506], [-0.0083, 1.7362, 0.1431], [-0.0506, 0.1431, -0.1912]], "total_site_moment_bohr_magnetons": 0.0, "start_made_by": "relaxation in the learned potential PET-OMat", "start_angstrom": {"symbols": ["Cu", "Cu", "Cu", "Cu", "Cu", "Cu", "Cu", "Cu", "Cu", "Cu", "Cu", "Cu", "Cu", "Cu", "Cu", "Cu", "Cu", "Cu", "Cu", "Cu", "Cu", "Cu", "Cu", "Cu", "Cu", "Cu", "Cu", "Cu", "Cu", "Cu", "Cu", "Cu", "Cu", "Cu", "Cu", "Cu", "Cu", "Cu", "Cu", "Cu", "Cu", "Cu", "Cu", "Cu", "Cu", "Cu", "Cu", "Cu", "Os", "Cu", "Cu", "Cu", "Cu", "Cu", "Cu", "Cu", "Cu", "Cu", "Cu", "Cu", "Cu", "Cu", "Cu", "Cu", "Cu", "Cu", "Cu", "Cu", "Cu", "Cu", "Cu", "Cu", "Cu", "Cu", "Cu", "Cu", "Cu", "Cu", "Cu", "Cu", "Cu", "Cu", "Cu", "Cu", "Cu", "Cu", "Cu", "Cu"], "cell": [[7.1536, 0.0, 0.0], [0.0, 7.997968, 0.0], [1.758593, 0.866447, 18.300013]], "positions": [[3.570641, 0.938891, 14.12417], [5.346058, 2.51636, 15.265105], [3.554123, 4.103377, 15.809779], [3.561516, 1.651841, 16.688922], [5.345307, 3.305568, 17.547939], [7.162347, -0.001314, 0.027055], [1.814341, 1.590459, 0.805992], [3.584621, 3.249046, 1.652677], [3.583331, 0.794199, 2.511011], [1.807613, 2.384656, 3.078116], [1.794303, 7.96272, 4.199055], [5.35544, 2.485843, 12.99793], [3.564764, 4.070369, 12.46523], [3.575419, 1.634789, 11.564976], [5.357799, 3.276875, 10.728342], [1.781147, 0.857508, 9.985908], [3.571437, 2.460206, 9.163444], [5.359381, 4.062602, 8.347869], [1.783419, 1.642608, 7.604151], [3.573636, 3.283791, 6.759762], [3.573759, 0.850061, 5.861685], [1.781913, 2.437704, 5.340799], [5.350588, 4.938492, 14.141122], [7.124818, 6.517912, 15.264577], [5.345731, 8.103377, 15.815435], [5.345332, 5.661425, 16.699548], [7.129065, 7.301799, 17.546906], [1.814533, 4.030212, 0.036726], [3.585112, 5.602209, 0.798671], [5.374639, 7.232851, 1.643975], [5.368309, 4.80395, 2.545915], [3.583216, 6.390879, 3.071755], [3.578494, 3.963081, 4.21111], [7.140156, 6.478391, 12.998012], [5.354793, 8.068619, 12.459528], [5.356613, 5.634177, 11.56975], [7.147305, 7.274444, 10.728848], [3.571157, 4.857669, 9.981102], [5.359475, 6.459579, 9.163911], [7.149088, 8.061146, 8.346238], [3.573084, 5.643447, 7.602168], [5.361449, 7.28431, 6.758943], [5.363729, 4.849177, 5.862945], [3.574128, 6.437643, 5.336613], [7.132357, 0.938085, 14.124309], [1.769605, 2.489303, 15.215379], [7.13916, 4.104145, 15.80843], [7.130019, 1.650134, 16.687264], [1.767761, 3.300051, 17.5428], [3.585922, 0.009783, 0.01655], [5.35655, 1.589592, 0.805812], [7.161353, 3.248805, 1.672534], [7.160331, 0.802058, 2.542098], [5.360341, 2.384474, 3.077503], [5.364177, 7.961501, 4.19825], [1.779075, 2.472103, 12.957787], [7.145689, 4.070256, 12.466388], [7.137342, 1.63455, 11.566023], [1.780819, 3.281879, 10.711492], [5.358099, 0.85527, 9.977946], [7.146362, 2.459547, 9.165294], [1.783924, 4.065003, 8.340795], [5.360687, 1.643064, 7.602819], [7.149146, 3.284373, 6.763741], [7.151956, 0.847514, 5.859828], [5.365817, 2.436932, 5.339978], [1.774686, 4.958511, 14.123383], [3.567359, 6.515604, 15.264435], [1.77108, 8.086732, 15.796938], [1.768531, 5.692301, 16.696167], [3.560277, 7.301843, 17.54653], [5.356973, 4.030892, 0.037027], [7.162705, 5.597168, 0.796795], [1.794095, 7.233314, 1.643269], [1.798223, 4.80374, 2.544156], [7.16104, 6.387306, 3.069596], [7.156288, 3.961185, 4.20158], [3.57058, 6.47821, 12.997874], [1.778463, 8.066999, 12.473775], [1.779182, 5.635088, 11.572476], [3.567815, 7.27397, 10.728839], [7.144969, 4.857362, 9.980642], [1.781879, 6.45787, 9.165899], [3.570354, 8.061029, 8.347129], [7.1476, 5.643255, 7.601129], [1.784584, 7.282853, 6.760138], [1.785369, 4.849805, 5.861784], [7.150525, 6.437261, 5.335415]]}, "relaxed_by_dft_angstrom": {"symbols": ["Cu", "Cu", "Cu", "Cu", "Cu", "Cu", "Cu", "Cu", "Cu", "Cu", "Cu", "Cu", "Cu", "Cu", "Cu", "Cu", "Cu", "Cu", "Cu", "Cu", "Cu", "Cu", "Cu", "Cu", "Cu", "Cu", "Cu", "Cu", "Cu", "Cu", "Cu", "Cu", "Cu", "Cu", "Cu", "Cu", "Cu", "Cu", "Cu", "Cu", "Cu", "Cu", "Cu", "Cu", "Cu", "Cu", "Cu", "Cu", "Os", "Cu", "Cu", "Cu", "Cu", "Cu", "Cu", "Cu", "Cu", "Cu", "Cu", "Cu", "Cu", "Cu", "Cu", "Cu", "Cu", "Cu", "Cu", "Cu", "Cu", "Cu", "Cu", "Cu", "Cu", "Cu", "Cu", "Cu", "Cu", "Cu", "Cu", "Cu", "Cu", "Cu", "Cu", "Cu", "Cu", "Cu", "Cu", "Cu"], "cell": [[7.1536, 0.0, 0.0], [0.0, 7.997968, 0.0], [1.758593, 0.866447, 18.300013]], "positions": [[3.56842, 0.936762, 14.126274], [5.346685, 2.514576, 15.265597], [3.553377, 4.099168, 15.809722], [3.565678, 1.646765, 16.688264], [5.345215, 3.30231, 17.549242], [7.162605, -0.009615, 0.030938], [1.816445, 1.59238, 0.810192], [3.584322, 3.251374, 1.65237], [3.582671, 0.798616, 2.51484], [1.806592, 2.394259, 3.075863], [1.789183, 7.969073, 4.202871], [5.356601, 2.483289, 12.999557], [3.566183, 4.07185, 12.452901], [3.575043, 1.63626, 11.56797], [5.357246, 3.278124, 10.729189], [1.781552, 0.858102, 9.985551], [3.571877, 2.459762, 9.164353], [5.358975, 4.060116, 8.344092], [1.783329, 1.642784, 7.604885], [3.572962, 3.281686, 6.757384], [3.574255, 0.849746, 5.875611], [1.782685, 2.434218, 5.3357], [5.351789, 4.940042, 14.132061], [7.130477, 6.507616, 15.264305], [5.346482, 8.093075, 15.82225], [5.346159, 5.651337, 16.695349], [7.12499, 7.299573, 17.546725], [1.817949, 4.030964, 0.036104], [3.585471, 5.606748, 0.798257], [5.373031, 7.23842, 1.64557], [5.370166, 4.809646, 2.533753], [3.583016, 6.392505, 3.072725], [3.577559, 3.971033, 4.20884], [7.140916, 6.48166, 12.999505], [5.354189, 8.069771, 12.450082], [5.356394, 5.640645, 11.569437], [7.149253, 7.273593, 10.726422], [3.571541, 4.859188, 9.978816], [5.359891, 6.460609, 9.161133], [7.149039, 8.059411, 8.343873], [3.573649, 5.644535, 7.59986], [5.36285, 7.282793, 6.755683], [5.362322, 4.84819, 5.872081], [3.573701, 6.441205, 5.335012], [7.134554, 0.933303, 14.127577], [1.770125, 2.483028, 15.213983], [7.139991, 4.098894, 15.807791], [7.125875, 1.646572, 16.68826], [1.767719, 3.295369, 17.544953], [3.585719, 0.01445, 0.017471], [5.354397, 1.592029, 0.810505], [7.160384, 3.252623, 1.67749], [7.160608, 0.808095, 2.532638], [5.360309, 2.392853, 3.07656], [5.367317, 7.969364, 4.200659], [1.777884, 2.471855, 12.960646], [7.144614, 4.071871, 12.449743], [7.138219, 1.633277, 11.570481], [1.78122, 3.280924, 10.71197], [5.357869, 0.856212, 9.98123], [7.14606, 2.458279, 9.169637], [1.784278, 4.062592, 8.339433], [5.360741, 1.64237, 7.604067], [7.150062, 3.279833, 6.764948], [7.15114, 0.848372, 5.870454], [5.365812, 2.436215, 5.336283], [1.773639, 4.952368, 14.113586], [3.561979, 6.507647, 15.265307], [1.770674, 8.086284, 15.821381], [1.768601, 5.692458, 16.701217], [3.564516, 7.298799, 17.548698], [5.353041, 4.030954, 0.036376], [7.160705, 5.593496, 0.797332], [1.795761, 7.23936, 1.645712], [1.795736, 4.810724, 2.529687], [7.160917, 6.394048, 3.069649], [7.156796, 3.967608, 4.207271], [3.570613, 6.481615, 13.000847], [1.779548, 8.066982, 12.463329], [1.779971, 5.636302, 11.574875], [3.566136, 7.273324, 10.726881], [7.144631, 4.857949, 9.97831], [1.781675, 6.455668, 9.163482], [3.570883, 8.0591, 8.345272], [7.147327, 5.640698, 7.598888], [1.78347, 7.281346, 6.759584], [1.786299, 4.847998, 5.872522], [7.151644, 6.436396, 5.333523]]}}, {"cell": "Σ5(210) tilt boundary with one Os", "site": "in place of one Cu, 0.0 Å from site 4, 12 neighbours at 2.49–2.63 Å and the next at 3.42", "energy_from_the_grain_eV": -0.075, "dft_version": "0.2.0", "k_mesh": [5, 4, 2], "energy_eV": -588306.1475849927, "stress_GPa": [[1.1526, -0.0091, -0.0443], [-0.0091, 1.6526, 0.0051], [-0.0443, 0.0051, -0.1095]], "total_site_moment_bohr_magnetons": 0.0, "start_made_by": "relaxation in the learned potential PET-OMat", "start_angstrom": {"symbols": ["Cu", "Cu", "Cu", "Cu", "Cu", "Cu", "Cu", "Cu", "Cu", "Cu", "Cu", "Cu", "Cu", "Cu", "Cu", "Cu", "Cu", "Cu", "Cu", "Cu", "Cu", "Cu", "Cu", "Cu", "Cu", "Cu", "Cu", "Cu", "Cu", "Cu", "Cu", "Cu", "Cu", "Cu", "Cu", "Cu", "Cu", "Cu", "Cu", "Cu", "Cu", "Cu", "Cu", "Cu", "Cu", "Cu", "Cu", "Cu", "Cu", "Cu", "Cu", "Cu", "Cu", "Cu", "Cu", "Cu", "Cu", "Cu", "Cu", "Cu", "Cu", "Cu", "Cu", "Cu", "Cu", "Cu", "Cu", "Cu", "Cu", "Cu", "Cu", "Cu", "Cu", "Os", "Cu", "Cu", "Cu", "Cu", "Cu", "Cu", "Cu", "Cu", "Cu", "Cu", "Cu", "Cu", "Cu", "Cu"], "cell": [[7.1536, 0.0, 0.0], [0.0, 7.997968, 0.0], [1.758593, 0.866447, 18.300013]], "positions": [[3.563412, 0.948287, 14.133955], [5.34507, 2.518307, 15.263462], [3.558507, 4.104955, 15.811058], [3.557356, 1.665213, 16.680464], [5.344951, 3.315129, 17.534108], [7.153413, 0.028389, 0.001105], [1.7966, 1.617418, 0.772775], [3.580345, 3.237174, 1.627216], [3.608113, 0.804273, 2.530459], [1.795443, 2.377842, 3.060983], [1.790285, 7.933196, 4.199955], [5.358049, 2.482705, 12.998106], [3.567077, 4.069607, 12.478992], [3.567591, 1.636641, 11.576821], [5.35731, 3.276061, 10.730936], [1.781774, 0.857954, 9.985188], [3.569875, 2.460761, 9.168501], [5.359786, 4.062908, 8.348256], [1.783564, 1.646869, 7.603948], [3.577054, 3.286451, 6.759098], [3.563652, 0.849945, 5.881007], [1.785518, 2.438991, 5.332661], [5.34982, 4.948828, 14.134197], [7.134046, 6.515937, 15.263464], [5.345893, 8.102009, 15.794446], [5.346577, 5.662752, 16.687746], [7.132957, 7.306965, 17.531261], [1.797165, 4.02251, 0.010992], [3.595677, 5.592211, 0.783124], [5.372559, 7.245511, 1.618576], [5.371328, 4.765067, 2.493488], [3.646225, 6.360815, 3.092415], [3.578756, 3.943764, 4.199949], [7.143852, 6.484068, 12.99942], [5.355002, 8.070315, 12.470068], [5.357362, 5.633487, 11.576807], [7.145759, 7.275079, 10.733953], [3.570141, 4.854958, 9.991686], [5.358991, 6.457239, 9.172327], [7.147511, 8.060815, 8.357571], [3.572499, 5.63956, 7.613367], [5.361597, 7.283852, 6.769696], [5.363023, 4.845559, 5.843704], [3.57274, 6.436682, 5.35509], [7.140086, 0.951443, 14.132023], [1.770236, 2.517944, 15.264711], [7.135009, 4.1031, 15.795889], [7.133515, 1.666261, 16.688861], [1.767242, 3.315316, 17.534549], [3.594743, 0.028586, 0.002159], [5.373353, 1.609737, 0.778647], [7.164555, 3.237231, 1.627628], [7.134874, 0.804601, 2.530518], [5.371665, 2.389961, 3.068231], [5.36743, 7.981284, 4.222865], [1.777426, 2.482349, 12.999727], [7.144217, 4.071392, 12.474799], [7.145967, 1.635953, 11.573244], [1.781477, 3.276257, 10.733256], [5.35815, 0.858771, 9.988353], [7.148323, 2.461191, 9.167747], [1.783426, 4.06105, 8.352043], [5.360472, 1.645094, 7.609209], [7.145941, 3.286737, 6.759016], [7.161843, 0.850312, 5.881223], [5.362298, 2.419465, 5.335397], [1.776556, 4.949569, 14.134683], [3.557781, 6.512322, 15.26137], [1.770785, 8.101487, 15.793635], [1.767539, 5.662633, 16.687451], [3.556472, 7.307961, 17.532125], [5.373736, 4.018571, 2.1e-05], [7.150992, 5.591468, 0.782658], [1.795906, 7.229865, 1.670201], [1.794773, 4.797165, 2.541716], [7.097766, 6.360618, 3.091739], [7.155523, 3.943725, 4.199668], [3.568112, 6.481644, 12.995006], [1.779317, 8.069732, 12.469707], [1.77931, 5.63297, 11.57883], [3.569911, 7.276189, 10.731927], [7.146357, 4.854625, 9.990943], [1.782309, 6.456539, 9.176615], [3.572558, 8.060947, 8.356334], [7.148078, 5.639839, 7.613681], [1.784419, 7.282625, 6.775848], [1.78575, 4.845184, 5.870223], [7.151781, 6.436903, 5.354836]]}, "relaxed_by_dft_angstrom": {"symbols": ["Cu", "Cu", "Cu", "Cu", "Cu", "Cu", "Cu", "Cu", "Cu", "Cu", "Cu", "Cu", "Cu", "Cu", "Cu", "Cu", "Cu", "Cu", "Cu", "Cu", "Cu", "Cu", "Cu", "Cu", "Cu", "Cu", "Cu", "Cu", "Cu", "Cu", "Cu", "Cu", "Cu", "Cu", "Cu", "Cu", "Cu", "Cu", "Cu", "Cu", "Cu", "Cu", "Cu", "Cu", "Cu", "Cu", "Cu", "Cu", "Cu", "Cu", "Cu", "Cu", "Cu", "Cu", "Cu", "Cu", "Cu", "Cu", "Cu", "Cu", "Cu", "Cu", "Cu", "Cu", "Cu", "Cu", "Cu", "Cu", "Cu", "Cu", "Cu", "Cu", "Cu", "Os", "Cu", "Cu", "Cu", "Cu", "Cu", "Cu", "Cu", "Cu", "Cu", "Cu", "Cu", "Cu", "Cu", "Cu"], "cell": [[7.1536, 0.0, 0.0], [0.0, 7.997968, 0.0], [1.758593, 0.866447, 18.300013]], "positions": [[3.562782, 0.936926, 14.136497], [5.341872, 2.510952, 15.261937], [3.55835, 4.101543, 15.824563], [3.556754, 1.662016, 16.68171], [5.343332, 3.313457, 17.534573], [7.151297, 0.029174, -0.002181], [1.796633, 1.623591, 0.768351], [3.57954, 3.238651, 1.630358], [3.620027, 0.808413, 2.51969], [1.793312, 2.367527, 3.058728], [1.790636, 7.935192, 4.210717], [5.357787, 2.479289, 12.99912], [3.567964, 4.068276, 12.475153], [3.568611, 1.638039, 11.576874], [5.35807, 3.274577, 10.728606], [1.781944, 0.858028, 9.984825], [3.570142, 2.462081, 9.167048], [5.360523, 4.064524, 8.340875], [1.783909, 1.65217, 7.601432], [3.574533, 3.293187, 6.753442], [3.563632, 0.854068, 5.894522], [1.787501, 2.443274, 5.326063], [5.348703, 4.944573, 14.139278], [7.135652, 6.506975, 15.257764], [5.348535, 8.095764, 15.811045], [5.347065, 5.66347, 16.687203], [7.133296, 7.306158, 17.528824], [1.797596, 4.025245, 0.010587], [3.596651, 5.592741, 0.783198], [5.37244, 7.2437, 1.61574], [5.371427, 4.772728, 2.481672], [3.647617, 6.359647, 3.098313], [3.576431, 3.949269, 4.195933], [7.144841, 6.481765, 12.996857], [5.355146, 8.068013, 12.453806], [5.356282, 5.629704, 11.583764], [7.145186, 7.271178, 10.730345], [3.570066, 4.851993, 9.993117], [5.3595, 6.453491, 9.174802], [7.147717, 8.06296, 8.35538], [3.571578, 5.643596, 7.615106], [5.360608, 7.286348, 6.773878], [5.362936, 4.851285, 5.847636], [3.574513, 6.442346, 5.356264], [7.140632, 0.935806, 14.129069], [1.774446, 2.511601, 15.262416], [7.135168, 4.098674, 15.808079], [7.134007, 1.669784, 16.685301], [1.769127, 3.313082, 17.534465], [3.596053, 0.028638, -0.001188], [5.373135, 1.61126, 0.779965], [7.164501, 3.239108, 1.628256], [7.121918, 0.80753, 2.519553], [5.372107, 2.400953, 3.071373], [5.365808, 7.983877, 4.222741], [1.777936, 2.478176, 13.000488], [7.143833, 4.068287, 12.465114], [7.145779, 1.636306, 11.572451], [1.78085, 3.274135, 10.734098], [5.358089, 0.858519, 9.98699], [7.148236, 2.462403, 9.164736], [1.78312, 4.061041, 8.348941], [5.36054, 1.650825, 7.607582], [7.148133, 3.291737, 6.750409], [7.160864, 0.856646, 5.891138], [5.360076, 2.421996, 5.334103], [1.778181, 4.946815, 14.137943], [3.556875, 6.511064, 15.260729], [1.768197, 8.095427, 15.808579], [1.767461, 5.661722, 16.689701], [3.556148, 7.306465, 17.534752], [5.373541, 4.018765, -0.001311], [7.149452, 5.59312, 0.783708], [1.795106, 7.234937, 1.680152], [1.794252, 4.789666, 2.530752], [7.095709, 6.359166, 3.09955], [7.157578, 3.948016, 4.195305], [3.567872, 6.483427, 12.996982], [1.780231, 8.067799, 12.451424], [1.7811, 5.62986, 11.585287], [3.571205, 7.271453, 10.729584], [7.146853, 4.853814, 9.991923], [1.782275, 6.455703, 9.180883], [3.572394, 8.063485, 8.357846], [7.149847, 5.642627, 7.614131], [1.78527, 7.283593, 6.782379], [1.78553, 4.852965, 5.873862], [7.149838, 6.445499, 5.358056]]}}, {"cell": "clean Σ9(221) tilt boundary", "dft_version": "0.2.0", "k_mesh": [4, 4, 2], "energy_eV": -636592.3994712739, "stress_GPa": [[0.9708, -0.0, -0.0], [-0.0, -0.3315, -0.0619], [-0.0, -0.0619, -0.0917]], "total_site_moment_bohr_magnetons": 0.0, "start_made_by": "relaxation in the learned potential PET-OMat", "start_angstrom": {"symbols": ["Cu", "Cu", "Cu", "Cu", "Cu", "Cu", "Cu", "Cu", "Cu", "Cu", "Cu", "Cu", "Cu", "Cu", "Cu", "Cu", "Cu", "Cu", "Cu", "Cu", "Cu", "Cu", "Cu", "Cu", "Cu", "Cu", "Cu", "Cu", "Cu", "Cu", "Cu", "Cu", "Cu", "Cu", "Cu", "Cu", "Cu", "Cu", "Cu", "Cu", "Cu", "Cu", "Cu", "Cu", "Cu", "Cu", "Cu", "Cu", "Cu", "Cu", "Cu", "Cu", "Cu", "Cu", "Cu", "Cu", "Cu", "Cu", "Cu", "Cu", "Cu", "Cu", "Cu", "Cu", "Cu", "Cu", "Cu", "Cu", "Cu", "Cu", "Cu", "Cu", "Cu", "Cu", "Cu", "Cu", "Cu", "Cu", "Cu", "Cu", "Cu", "Cu", "Cu", "Cu", "Cu", "Cu", "Cu", "Cu", "Cu", "Cu", "Cu", "Cu", "Cu", "Cu", "Cu", "Cu"], "cell": [[7.587539, -0.0, -0.0], [-0.0, 7.587539, -0.0], [-0.0, 2.402721, 19.598203]], "positions": [[5.68812, 9.375625, 15.15162], [6.95271, 3.921961, 15.783178], [5.68812, 6.052104, 16.300645], [6.95271, 8.132839, 16.919518], [5.68812, 2.650113, 17.546011], [6.95271, 4.77967, 18.116128], [5.68812, 6.873918, 18.711357], [6.95271, 8.972831, 19.317715], [0.629761, 1.107482, 0.306869], [1.894351, 3.206395, 0.913228], [0.629761, 5.300643, 1.508456], [1.894351, 7.430201, 2.078573], [0.629761, 1.947474, 2.705067], [1.894351, 4.02821, 3.323939], [0.629761, 6.158352, 3.841406], [1.894351, 0.704688, 4.472964], [6.95271, 7.332763, 14.467547], [6.95271, 3.095107, 13.490438], [5.68812, 5.159107, 13.942937], [0.629761, 6.926762, 12.363475], [6.95271, 8.973816, 11.868933], [0.629761, 3.618457, 11.425226], [6.95271, 5.651525, 10.679329], [0.629761, 7.741264, 10.023437], [6.95271, 2.33905, 9.601147], [0.629761, 4.428788, 8.945255], [6.95271, 6.461857, 8.199358], [0.629761, 1.106497, 7.755652], [6.95271, 3.153552, 7.26111], [1.894351, 4.921206, 5.681647], [0.629761, 6.985206, 6.134146], [0.629761, 2.74755, 5.157038], [0.629761, 9.375625, 15.15162], [1.894351, 3.921961, 15.783178], [0.629761, 6.052104, 16.300645], [1.894351, 8.132839, 16.919518], [0.629761, 2.650113, 17.546011], [1.894351, 4.77967, 18.116128], [0.629761, 6.873918, 18.711357], [1.894351, 8.972831, 19.317715], [3.15894, 1.107482, 0.306869], [4.42353, 3.206395, 0.913228], [3.15894, 5.300643, 1.508456], [4.42353, 7.430201, 2.078573], [3.15894, 1.947474, 2.705067], [4.42353, 4.02821, 3.323939], [3.15894, 6.158352, 3.841406], [4.42353, 0.704688, 4.472964], [1.894351, 7.332763, 14.467547], [1.894351, 3.095107, 13.490438], [0.629761, 5.159107, 13.942937], [3.15894, 6.926762, 12.363475], [1.894351, 8.973816, 11.868933], [3.15894, 3.618457, 11.425226], [1.894351, 5.651525, 10.679329], [3.15894, 7.741264, 10.023437], [1.894351, 2.33905, 9.601147], [3.15894, 4.428788, 8.945255], [1.894351, 6.461857, 8.199358], [3.15894, 1.106497, 7.755652], [1.894351, 3.153552, 7.26111], [4.42353, 4.921206, 5.681647], [3.15894, 6.985206, 6.134146], [3.15894, 2.74755, 5.157038], [3.15894, 9.375625, 15.15162], [4.42353, 3.921961, 15.783178], [3.15894, 6.052104, 16.300645], [4.42353, 8.132839, 16.919518], [3.15894, 2.650113, 17.546011], [4.42353, 4.77967, 18.116128], [3.15894, 6.873918, 18.711357], [4.42353, 8.972831, 19.317715], [5.68812, 1.107482, 0.306869], [6.95271, 3.206395, 0.913228], [5.68812, 5.300643, 1.508456], [6.95271, 7.430201, 2.078573], [5.68812, 1.947474, 2.705067], [6.95271, 4.02821, 3.323939], [5.68812, 6.158352, 3.841406], [6.95271, 0.704688, 4.472964], [4.42353, 7.332763, 14.467547], [4.42353, 3.095107, 13.490438], [3.15894, 5.159107, 13.942937], [5.68812, 6.926762, 12.363475], [4.42353, 8.973816, 11.868933], [5.68812, 3.618457, 11.425226], [4.42353, 5.651525, 10.679329], [5.68812, 7.741264, 10.023437], [4.42353, 2.33905, 9.601147], [5.68812, 4.428788, 8.945255], [4.42353, 6.461857, 8.199358], [5.68812, 1.106497, 7.755652], [4.42353, 3.153552, 7.26111], [6.95271, 4.921206, 5.681647], [5.68812, 6.985206, 6.134146], [5.68812, 2.74755, 5.157038]]}, "relaxed_by_dft_angstrom": {"symbols": ["Cu", "Cu", "Cu", "Cu", "Cu", "Cu", "Cu", "Cu", "Cu", "Cu", "Cu", "Cu", "Cu", "Cu", "Cu", "Cu", "Cu", "Cu", "Cu", "Cu", "Cu", "Cu", "Cu", "Cu", "Cu", "Cu", "Cu", "Cu", "Cu", "Cu", "Cu", "Cu", "Cu", "Cu", "Cu", "Cu", "Cu", "Cu", "Cu", "Cu", "Cu", "Cu", "Cu", "Cu", "Cu", "Cu", "Cu", "Cu", "Cu", "Cu", "Cu", "Cu", "Cu", "Cu", "Cu", "Cu", "Cu", "Cu", "Cu", "Cu", "Cu", "Cu", "Cu", "Cu", "Cu", "Cu", "Cu", "Cu", "Cu", "Cu", "Cu", "Cu", "Cu", "Cu", "Cu", "Cu", "Cu", "Cu", "Cu", "Cu", "Cu", "Cu", "Cu", "Cu", "Cu", "Cu", "Cu", "Cu", "Cu", "Cu", "Cu", "Cu", "Cu", "Cu", "Cu", "Cu"], "cell": [[7.587539, 0.0, 0.0], [0.0, 7.587539, 0.0], [0.0, 2.402721, 19.598203]], "positions": [[5.68812, 9.375625, 15.15162], [6.95271, 3.921961, 15.783178], [5.68812, 6.052104, 16.300645], [6.95271, 8.132839, 16.919518], [5.68812, 2.650113, 17.546011], [6.95271, 4.77967, 18.116128], [5.68812, 6.873918, 18.711357], [6.95271, 8.972831, 19.317715], [0.629761, 1.107482, 0.306869], [1.894351, 3.206395, 0.913228], [0.629761, 5.300643, 1.508456], [1.894351, 7.430201, 2.078573], [0.629761, 1.947474, 2.705067], [1.894351, 4.02821, 3.323939], [0.629761, 6.158352, 3.841406], [1.894351, 0.704688, 4.472964], [6.95271, 7.332763, 14.467547], [6.95271, 3.095107, 13.490438], [5.68812, 5.159107, 13.942937], [0.629761, 6.926762, 12.363475], [6.95271, 8.973816, 11.868933], [0.629761, 3.618457, 11.425226], [6.95271, 5.651525, 10.679329], [0.629761, 7.741264, 10.023437], [6.95271, 2.33905, 9.601147], [0.629761, 4.428788, 8.945255], [6.95271, 6.461857, 8.199358], [0.629761, 1.106497, 7.755652], [6.95271, 3.153552, 7.26111], [1.894351, 4.921206, 5.681647], [0.629761, 6.985206, 6.134146], [0.629761, 2.74755, 5.157038], [0.629761, 9.375625, 15.15162], [1.894351, 3.921961, 15.783178], [0.629761, 6.052104, 16.300645], [1.894351, 8.132839, 16.919518], [0.629761, 2.650113, 17.546011], [1.894351, 4.77967, 18.116128], [0.629761, 6.873918, 18.711357], [1.894351, 8.972831, 19.317715], [3.15894, 1.107482, 0.306869], [4.42353, 3.206395, 0.913228], [3.15894, 5.300643, 1.508456], [4.42353, 7.430201, 2.078573], [3.15894, 1.947474, 2.705067], [4.42353, 4.02821, 3.323939], [3.15894, 6.158352, 3.841406], [4.42353, 0.704688, 4.472964], [1.894351, 7.332763, 14.467547], [1.894351, 3.095107, 13.490438], [0.629761, 5.159107, 13.942937], [3.15894, 6.926762, 12.363475], [1.894351, 8.973816, 11.868933], [3.15894, 3.618457, 11.425226], [1.894351, 5.651525, 10.679329], [3.15894, 7.741264, 10.023437], [1.894351, 2.33905, 9.601147], [3.15894, 4.428788, 8.945255], [1.894351, 6.461857, 8.199358], [3.15894, 1.106497, 7.755652], [1.894351, 3.153552, 7.26111], [4.42353, 4.921206, 5.681647], [3.15894, 6.985206, 6.134146], [3.15894, 2.74755, 5.157038], [3.15894, 9.375625, 15.15162], [4.42353, 3.921961, 15.783178], [3.15894, 6.052104, 16.300645], [4.42353, 8.132839, 16.919518], [3.15894, 2.650113, 17.546011], [4.42353, 4.77967, 18.116128], [3.15894, 6.873918, 18.711357], [4.42353, 8.972831, 19.317715], [5.68812, 1.107482, 0.306869], [6.95271, 3.206395, 0.913228], [5.68812, 5.300643, 1.508456], [6.95271, 7.430201, 2.078573], [5.68812, 1.947474, 2.705067], [6.95271, 4.02821, 3.323939], [5.68812, 6.158352, 3.841406], [6.95271, 0.704688, 4.472964], [4.42353, 7.332763, 14.467547], [4.42353, 3.095107, 13.490438], [3.15894, 5.159107, 13.942937], [5.68812, 6.926762, 12.363475], [4.42353, 8.973816, 11.868933], [5.68812, 3.618457, 11.425226], [4.42353, 5.651525, 10.679329], [5.68812, 7.741264, 10.023437], [4.42353, 2.33905, 9.601147], [5.68812, 4.428788, 8.945255], [4.42353, 6.461857, 8.199358], [5.68812, 1.106497, 7.755652], [4.42353, 3.153552, 7.26111], [6.95271, 4.921206, 5.681647], [5.68812, 6.985206, 6.134146], [5.68812, 2.74755, 5.157038]]}}, {"cell": "Σ9(221) tilt boundary with one Os", "site": "in place of one Cu, 0.0 Å from site 11, with like sites only 2.51 Å apart, 12 neighbours at 2.54–2.59 Å and the next at 3.55", "energy_from_the_grain_eV": -0.02, "dft_version": "0.2.0", "k_mesh": [4, 4, 2], "energy_eV": -641357.2698013498, "stress_GPa": [[0.2927, -0.0, -0.0], [-0.0, -1.0288, -0.1342], [-0.0, -0.1342, -0.443]], "total_site_moment_bohr_magnetons": 0.0, "start_made_by": "relaxation in the learned potential PET-OMat", "start_angstrom": {"symbols": ["Cu", "Cu", "Cu", "Cu", "Cu", "Cu", "Cu", "Cu", "Cu", "Cu", "Cu", "Cu", "Cu", "Cu", "Cu", "Cu", "Cu", "Cu", "Cu", "Cu", "Cu", "Cu", "Cu", "Cu", "Cu", "Cu", "Cu", "Cu", "Cu", "Cu", "Cu", "Cu", "Cu", "Cu", "Cu", "Cu", "Cu", "Cu", "Cu", "Cu", "Cu", "Cu", "Cu", "Cu", "Cu", "Cu", "Cu", "Cu", "Cu", "Cu", "Cu", "Cu", "Cu", "Cu", "Cu", "Cu", "Cu", "Cu", "Cu", "Cu", "Cu", "Cu", "Cu", "Cu", "Cu", "Cu", "Cu", "Cu", "Cu", "Cu", "Cu", "Cu", "Cu", "Cu", "Cu", "Cu", "Os", "Cu", "Cu", "Cu", "Cu", "Cu", "Cu", "Cu", "Cu", "Cu", "Cu", "Cu", "Cu", "Cu", "Cu", "Cu", "Cu", "Cu", "Cu", "Cu"], "cell": [[7.587539, 0.0, 0.0], [0.0, 7.587539, 0.0], [0.0, 2.402721, 19.598203]], "positions": [[5.689064, 9.38078, 15.143567], [6.954094, 3.928558, 15.779997], [5.689064, 6.056203, 16.295142], [6.954618, 8.136253, 16.913101], [5.689064, 2.650252, 17.537075], [6.956707, 4.781667, 18.106602], [5.689064, 6.875824, 18.698263], [6.955541, 8.966106, 19.308913], [0.634389, 1.10429, 0.306189], [1.895295, 3.205655, 0.909736], [0.635764, 5.304238, 1.505117], [1.895295, 7.427502, 2.085653], [0.64734, 1.943888, 2.717929], [1.895295, 4.030303, 3.326463], [0.634897, 6.15769, 3.853777], [1.895295, 0.701452, 4.502363], [6.954722, 7.338441, 14.471063], [6.953767, 3.108733, 13.49179], [5.689064, 5.169056, 13.940459], [0.63054, 6.943675, 12.37079], [6.953299, 8.985637, 11.878305], [0.631171, 3.626574, 11.429581], [6.954534, 5.662863, 10.693278], [0.630785, 7.755217, 10.03355], [6.954429, 2.346494, 9.609842], [0.631029, 4.438651, 8.958799], [6.954802, 6.474527, 8.221888], [0.62921, 1.113431, 7.756602], [6.950393, 3.164765, 7.277694], [1.895295, 4.912876, 5.679046], [0.636915, 6.967135, 6.160113], [0.633865, 2.749236, 5.172853], [0.63001, 9.384069, 15.149652], [1.895295, 3.927951, 15.784357], [0.633134, 6.056562, 16.298836], [1.895295, 8.140656, 16.915526], [0.629312, 2.653037, 17.544144], [1.895295, 4.782074, 18.117399], [0.633775, 6.877331, 18.705279], [1.895295, 8.976795, 19.316331], [3.156201, 1.10429, 0.306189], [4.413478, 3.214523, 0.895407], [3.154826, 5.304238, 1.505117], [4.415114, 7.407531, 2.07799], [3.143249, 1.943888, 2.717929], [4.413197, 4.049438, 3.328302], [3.155693, 6.15769, 3.853777], [4.414307, 0.684938, 4.509844], [1.895295, 7.341456, 14.470868], [1.895295, 3.105449, 13.493244], [0.631709, 5.168985, 13.940475], [3.160049, 6.943675, 12.37079], [1.895295, 8.986932, 11.872705], [3.159418, 3.626574, 11.429581], [1.895295, 5.661449, 10.69881], [3.159804, 7.755217, 10.03355], [1.895295, 2.347322, 9.603008], [3.15956, 4.438651, 8.958799], [1.895295, 6.469296, 8.231084], [3.161379, 1.113431, 7.756602], [1.895295, 3.163429, 7.270458], [4.422876, 4.919957, 5.690697], [3.153674, 6.967135, 6.160113], [3.156725, 2.749236, 5.172853], [3.160579, 9.384069, 15.149652], [4.424034, 3.928558, 15.779997], [3.157455, 6.056562, 16.298836], [4.42351, 8.136253, 16.913101], [3.161277, 2.653037, 17.544144], [4.421421, 4.781667, 18.106602], [3.156815, 6.877331, 18.705279], [4.422587, 8.966106, 19.308913], [5.689064, 1.098862, 0.285455], [6.964651, 3.214523, 0.895407], [5.689064, 5.298426, 1.501601], [6.963014, 7.407531, 2.07799], [5.689064, 1.93977, 2.708888], [6.964931, 4.049438, 3.328302], [5.689064, 6.156335, 3.85413], [6.963821, 0.684938, 4.509844], [4.423406, 7.338441, 14.471063], [4.424362, 3.108733, 13.49179], [3.15888, 5.168985, 13.940475], [5.689064, 6.942137, 12.370986], [4.424829, 8.985637, 11.878305], [5.689064, 3.6272, 11.428551], [4.423595, 5.662863, 10.693278], [5.689064, 7.754004, 10.03563], [4.4237, 2.346494, 9.609842], [5.689064, 4.441247, 8.959286], [4.423326, 6.474527, 8.221888], [5.689064, 1.113019, 7.763817], [4.427735, 3.164765, 7.277694], [6.955253, 4.919957, 5.690697], [5.689064, 6.968957, 6.160631], [5.689064, 2.747541, 5.171489]]}, "relaxed_by_dft_angstrom": {"symbols": ["Cu", "Cu", "Cu", "Cu", "Cu", "Cu", "Cu", "Cu", "Cu", "Cu", "Cu", "Cu", "Cu", "Cu", "Cu", "Cu", "Cu", "Cu", "Cu", "Cu", "Cu", "Cu", "Cu", "Cu", "Cu", "Cu", "Cu", "Cu", "Cu", "Cu", "Cu", "Cu", "Cu", "Cu", "Cu", "Cu", "Cu", "Cu", "Cu", "Cu", "Cu", "Cu", "Cu", "Cu", "Cu", "Cu", "Cu", "Cu", "Cu", "Cu", "Cu", "Cu", "Cu", "Cu", "Cu", "Cu", "Cu", "Cu", "Cu", "Cu", "Cu", "Cu", "Cu", "Cu", "Cu", "Cu", "Cu", "Cu", "Cu", "Cu", "Cu", "Cu", "Cu", "Cu", "Cu", "Cu", "Os", "Cu", "Cu", "Cu", "Cu", "Cu", "Cu", "Cu", "Cu", "Cu", "Cu", "Cu", "Cu", "Cu", "Cu", "Cu", "Cu", "Cu", "Cu", "Cu"], "cell": [[7.587539, 0.0, 0.0], [0.0, 7.587539, 0.0], [0.0, 2.402721, 19.598203]], "positions": [[5.689064, 9.382459, 15.142574], [6.953906, 3.9282, 15.780889], [5.689064, 6.056432, 16.300303], [6.95405, 8.14164, 16.91735], [5.689064, 2.652686, 17.531007], [6.957327, 4.780413, 18.111275], [5.689064, 6.870669, 18.697879], [6.953422, 8.9651, 19.31004], [0.632259, 1.100597, 0.307787], [1.895295, 3.197215, 0.916337], [0.636468, 5.297588, 1.502029], [1.895295, 7.425564, 2.089151], [0.648972, 1.938603, 2.717248], [1.895295, 4.030728, 3.320876], [0.632594, 6.160564, 3.851974], [1.895295, 0.698229, 4.502911], [6.956575, 7.336405, 14.48327], [6.953252, 3.11585, 13.489525], [5.689064, 5.174813, 13.952815], [0.632011, 6.946215, 12.375592], [6.954589, 8.991274, 11.872047], [0.631281, 3.62363, 11.419881], [6.955951, 5.667226, 10.690417], [0.63211, 7.759989, 10.03946], [6.952847, 2.346967, 9.604108], [0.629994, 4.436534, 8.960718], [6.954739, 6.481761, 8.233034], [0.628574, 1.111134, 7.75771], [6.950946, 3.164167, 7.271418], [1.895295, 4.907235, 5.661954], [0.638178, 6.954456, 6.164648], [0.631937, 2.750929, 5.159266], [0.630298, 9.390892, 15.153268], [1.895295, 3.928307, 15.788785], [0.631896, 6.05562, 16.307571], [1.895295, 8.144239, 16.914539], [0.631468, 2.653319, 17.548241], [1.895295, 4.785375, 18.125302], [0.636606, 6.880306, 18.705345], [1.895295, 8.978082, 19.321574], [3.15833, 1.100597, 0.307787], [4.413448, 3.213175, 0.890506], [3.154122, 5.297588, 1.502029], [4.413828, 7.398742, 2.074496], [3.141617, 1.938603, 2.717248], [4.414155, 4.051084, 3.317648], [3.157996, 6.160564, 3.851974], [4.412881, 0.678695, 4.512843], [1.895295, 7.338352, 14.484314], [1.895295, 3.112801, 13.492685], [0.632746, 5.17335, 13.954995], [3.158578, 6.946215, 12.375592], [1.895295, 8.993182, 11.870252], [3.159308, 3.62363, 11.419881], [1.895295, 5.662399, 10.698319], [3.158479, 7.759989, 10.03946], [1.895295, 2.345325, 9.595663], [3.160596, 4.436534, 8.960718], [1.895295, 6.47185, 8.244697], [3.162015, 1.111134, 7.75771], [1.895295, 3.165923, 7.262946], [4.428077, 4.916099, 5.674139], [3.152411, 6.954456, 6.164648], [3.158652, 2.750929, 5.159266], [3.160291, 9.390892, 15.153268], [4.424222, 3.9282, 15.780889], [3.158693, 6.05562, 16.307571], [4.424079, 8.14164, 16.91735], [3.159121, 2.653319, 17.548241], [4.420802, 4.780413, 18.111275], [3.153983, 6.880306, 18.705345], [4.424706, 8.9651, 19.31004], [5.689064, 1.093103, 0.277358], [6.96468, 3.213175, 0.890506], [5.689064, 5.296868, 1.497217], [6.964301, 7.398742, 2.074496], [5.689064, 1.926971, 2.704898], [6.963973, 4.051084, 3.317648], [5.689064, 6.157737, 3.851324], [6.965247, 0.678695, 4.512843], [4.421553, 7.336405, 14.48327], [4.424877, 3.11585, 13.489525], [3.157843, 5.17335, 13.954995], [5.689064, 6.945916, 12.37617], [4.423539, 8.991274, 11.872047], [5.689064, 3.630452, 11.417957], [4.422177, 5.667226, 10.690417], [5.689064, 7.757836, 10.040587], [4.425281, 2.346967, 9.604108], [5.689064, 4.442353, 8.958602], [4.423389, 6.481761, 8.233034], [5.689064, 1.113554, 7.768237], [4.427182, 3.164167, 7.271418], [6.950052, 4.916099, 5.674139], [5.689064, 6.968857, 6.16491], [5.689064, 2.752527, 5.159197]]}}, {"cell": "Σ9(221) tilt boundary with one Os", "site": "in place of one Cu, 0.0 Å from site 5, with like sites only 2.53 Å apart, 12 neighbours at 2.52–2.97 Å and the next at 3.46", "energy_from_the_grain_eV": -0.014, "dft_version": "0.2.0", "k_mesh": [4, 4, 2], "energy_eV": -641357.2623017756, "stress_GPa": [[0.4736, -0.0, -0.0], [-0.0, -0.7041, -0.1828], [-0.0, -0.1828, -0.5559]], "total_site_moment_bohr_magnetons": 0.0, "start_made_by": "relaxation in the learned potential PET-OMat", "start_angstrom": {"symbols": ["Cu", "Cu", "Cu", "Cu", "Cu", "Cu", "Cu", "Cu", "Cu", "Cu", "Cu", "Cu", "Cu", "Cu", "Cu", "Cu", "Cu", "Cu", "Cu", "Cu", "Cu", "Cu", "Cu", "Cu", "Cu", "Cu", "Cu", "Cu", "Cu", "Cu", "Cu", "Cu", "Cu", "Cu", "Cu", "Cu", "Cu", "Cu", "Cu", "Cu", "Cu", "Cu", "Cu", "Cu", "Cu", "Cu", "Cu", "Cu", "Cu", "Cu", "Cu", "Cu", "Cu", "Cu", "Cu", "Cu", "Cu", "Cu", "Cu", "Cu", "Cu", "Cu", "Cu", "Cu", "Cu", "Cu", "Cu", "Cu", "Cu", "Cu", "Cu", "Cu", "Cu", "Cu", "Cu", "Cu", "Cu", "Cu", "Cu", "Cu", "Cu", "Cu", "Cu", "Cu", "Cu", "Cu", "Cu", "Cu", "Cu", "Cu", "Cu", "Cu", "Cu", "Cu", "Cu", "Os"], "cell": [[7.587539, 0.0, 0.0], [0.0, 7.587539, 0.0], [0.0, 2.402721, 19.598203]], "positions": [[5.689064, 9.370148, 15.156571], [6.953617, 3.920939, 15.780203], [5.689064, 6.040749, 16.303201], [6.954371, 8.122828, 16.924781], [5.689064, 2.641423, 17.54058], [6.953955, 4.767388, 18.11463], [5.689064, 6.859242, 18.708748], [6.955428, 8.958491, 19.310884], [0.629487, 1.092314, 0.305438], [1.895295, 3.188752, 0.916672], [0.629986, 5.277397, 1.509738], [1.895295, 7.41407, 2.072679], [0.632679, 1.92753, 2.703524], [1.895295, 4.0023, 3.330764], [0.636345, 6.144518, 3.83307], [1.895295, 0.689719, 4.467672], [6.952653, 7.324861, 14.490328], [6.9533, 3.092269, 13.500022], [5.689064, 5.163921, 13.92455], [0.628155, 6.978313, 12.389638], [6.951761, 9.004476, 11.851212], [0.631899, 3.650011, 11.447804], [6.953787, 5.696677, 10.716742], [0.629894, 7.769141, 10.023111], [6.956218, 2.369173, 9.60503], [0.63655, 4.472246, 9.001678], [6.953169, 6.492564, 8.208827], [0.631967, 1.138692, 7.744705], [6.966446, 3.225078, 7.303835], [1.895295, 4.918997, 5.66835], [0.637869, 6.982636, 6.143482], [0.644393, 2.721932, 5.196763], [0.630731, 9.370587, 15.158104], [1.895295, 3.921434, 15.782418], [0.63104, 6.041271, 16.304271], [1.895295, 8.123771, 16.925871], [0.631261, 2.643053, 17.544655], [1.895295, 4.767388, 18.11901], [0.632272, 6.859414, 18.712969], [1.895295, 8.958331, 19.317767], [3.161102, 1.092314, 0.305438], [4.422688, 3.188439, 0.907177], [3.160603, 5.277397, 1.509738], [4.4223, 7.404276, 2.06712], [3.15791, 1.92753, 2.703524], [4.426638, 4.004022, 3.325091], [3.154244, 6.144518, 3.83307], [4.413092, 0.663053, 4.462831], [1.895295, 7.325422, 14.489244], [1.895295, 3.093616, 13.503145], [0.630583, 5.16362, 13.928279], [3.162434, 6.978313, 12.389638], [1.895295, 9.003995, 11.859065], [3.15869, 3.650011, 11.447804], [1.895295, 5.698106, 10.7278], [3.160695, 7.769141, 10.023111], [1.895295, 2.365819, 9.607313], [3.154039, 4.472246, 9.001678], [1.895295, 6.49117, 8.213474], [3.158622, 1.138692, 7.744705], [1.895295, 3.210241, 7.301795], [4.419746, 4.934612, 5.661287], [3.15272, 6.982636, 6.143482], [3.146197, 2.721932, 5.196763], [3.159858, 9.370587, 15.158104], [4.424511, 3.920939, 15.780203], [3.15955, 6.041271, 16.304271], [4.423758, 8.122828, 16.924781], [3.159328, 2.643053, 17.544655], [4.424173, 4.767388, 18.11463], [3.158318, 6.859414, 18.712969], [4.4227, 8.958491, 19.310884], [5.689064, 1.090944, 0.301366], [6.955441, 3.188439, 0.907177], [5.689064, 5.281995, 1.495323], [6.955828, 7.404276, 2.06712], [5.689064, 1.917791, 2.688696], [6.95149, 4.004022, 3.325091], [5.689064, 6.141566, 3.827085], [6.965036, 0.663053, 4.462831], [4.425475, 7.324861, 14.490328], [4.424828, 3.092269, 13.500022], [3.160007, 5.16362, 13.928279], [5.689064, 6.977784, 12.382695], [4.426367, 9.004476, 11.851212], [5.689064, 3.65072, 11.444467], [4.424341, 5.696677, 10.716742], [5.689064, 7.777039, 10.000179], [4.42191, 2.369173, 9.60503], [5.689064, 4.473785, 8.997272], [4.424959, 6.492564, 8.208827], [5.689064, 1.166416, 7.697058], [4.411683, 3.225078, 7.303835], [6.958383, 4.934612, 5.661287], [5.689064, 6.98747, 6.136825], [5.689064, 2.711327, 5.186705]]}, "relaxed_by_dft_angstrom": {"symbols": ["Cu", "Cu", "Cu", "Cu", "Cu", "Cu", "Cu", "Cu", "Cu", "Cu", "Cu", "Cu", "Cu", "Cu", "Cu", "Cu", "Cu", "Cu", "Cu", "Cu", "Cu", "Cu", "Cu", "Cu", "Cu", "Cu", "Cu", "Cu", "Cu", "Cu", "Cu", "Cu", "Cu", "Cu", "Cu", "Cu", "Cu", "Cu", "Cu", "Cu", "Cu", "Cu", "Cu", "Cu", "Cu", "Cu", "Cu", "Cu", "Cu", "Cu", "Cu", "Cu", "Cu", "Cu", "Cu", "Cu", "Cu", "Cu", "Cu", "Cu", "Cu", "Cu", "Cu", "Cu", "Cu", "Cu", "Cu", "Cu", "Cu", "Cu", "Cu", "Cu", "Cu", "Cu", "Cu", "Cu", "Cu", "Cu", "Cu", "Cu", "Cu", "Cu", "Cu", "Cu", "Cu", "Cu", "Cu", "Cu", "Cu", "Cu", "Cu", "Cu", "Cu", "Cu", "Cu", "Os"], "cell": [[7.587539, 0.0, 0.0], [0.0, 7.587539, 0.0], [0.0, 2.402721, 19.598203]], "positions": [[5.689064, 9.373442, 15.154153], [6.953357, 3.919512, 15.782382], [5.689064, 6.040459, 16.308313], [6.957153, 8.127702, 16.923893], [5.689064, 2.638221, 17.536742], [6.953108, 4.766877, 18.118411], [5.689064, 6.861516, 18.702432], [6.955682, 8.960731, 19.311734], [0.631116, 1.089257, 0.310182], [1.895295, 3.189481, 0.921649], [0.633217, 5.279254, 1.505905], [1.895295, 7.413353, 2.077733], [0.630185, 1.923807, 2.704737], [1.895295, 3.999827, 3.33063], [0.636911, 6.141829, 3.834015], [1.895295, 0.687423, 4.46859], [6.951224, 7.320661, 14.501182], [6.956202, 3.100026, 13.498641], [5.689064, 5.166001, 13.938956], [0.6272, 6.981025, 12.392957], [6.950019, 9.009016, 11.850751], [0.630232, 3.65092, 11.435667], [6.95429, 5.697646, 10.713664], [0.629618, 7.776475, 10.032845], [6.955607, 2.369896, 9.602224], [0.636578, 4.473623, 8.995346], [6.953798, 6.499807, 8.224323], [0.631679, 1.135327, 7.755554], [6.964705, 3.217791, 7.303118], [1.895295, 4.919484, 5.66093], [0.635892, 6.982524, 6.147516], [0.646082, 2.725197, 5.182443], [0.632611, 9.374202, 15.156452], [1.895295, 3.922123, 15.779969], [0.631585, 6.038988, 16.311754], [1.895295, 8.126777, 16.925874], [0.631987, 2.645495, 17.543603], [1.895295, 4.76682, 18.125582], [0.631469, 6.860747, 18.712682], [1.895295, 8.959959, 19.314846], [3.159473, 1.089257, 0.310182], [4.421752, 3.187207, 0.905406], [3.157372, 5.279254, 1.505905], [4.424374, 7.399515, 2.067918], [3.160405, 1.923807, 2.704737], [4.428127, 4.007718, 3.309335], [3.153678, 6.141829, 3.834015], [4.418297, 0.650134, 4.454845], [1.895295, 7.321166, 14.498486], [1.895295, 3.10519, 13.497729], [0.629232, 5.17043, 13.940776], [3.163389, 6.981025, 12.392957], [1.895295, 9.011014, 11.856453], [3.160357, 3.65092, 11.435667], [1.895295, 5.702954, 10.722465], [3.160971, 7.776475, 10.032845], [1.895295, 2.369404, 9.601953], [3.154012, 4.473623, 8.995346], [1.895295, 6.501943, 8.22368], [3.15891, 1.135327, 7.755554], [1.895295, 3.201681, 7.291901], [4.412773, 4.928206, 5.650938], [3.154697, 6.982524, 6.147516], [3.144507, 2.725197, 5.182443], [3.157978, 9.374202, 15.156452], [4.424771, 3.919512, 15.782382], [3.159004, 6.038988, 16.311754], [4.420975, 8.127702, 16.923893], [3.158603, 2.645495, 17.543603], [4.425021, 4.766877, 18.118411], [3.15912, 6.860747, 18.712682], [4.422446, 8.960731, 19.311734], [5.689064, 1.08745, 0.294461], [6.956376, 3.187207, 0.905406], [5.689064, 5.278184, 1.487604], [6.953754, 7.399515, 2.067918], [5.689064, 1.913886, 2.671832], [6.950001, 4.007718, 3.309335], [5.689064, 6.137074, 3.830009], [6.959831, 0.650134, 4.454845], [4.426904, 7.320661, 14.501182], [4.421926, 3.100026, 13.498641], [3.161357, 5.17043, 13.940776], [5.689064, 6.97654, 12.386424], [4.428109, 9.009016, 11.850751], [5.689064, 3.647675, 11.438394], [4.423839, 5.697646, 10.713664], [5.689064, 7.779496, 10.009892], [4.422521, 2.369896, 9.602224], [5.689064, 4.47218, 8.999367], [4.42433, 6.499807, 8.224323], [5.689064, 1.154113, 7.710955], [4.413423, 3.217791, 7.303118], [6.965356, 4.928206, 5.650938], [5.689064, 6.973699, 6.142806], [5.689064, 2.707474, 5.175613]]}}, {"cell": "Σ9(221) tilt boundary with one Os", "site": "in place of one Cu, 0.0 Å from site 9, with like sites only 2.53 Å apart, 12 neighbours at 2.53–2.59 Å and the next at 3.45", "energy_from_the_grain_eV": 0.087, "dft_version": "0.2.0", "k_mesh": [4, 4, 2], "energy_eV": -641357.1596651765, "stress_GPa": [[0.3626, -0.0, -0.0], [-0.0, -0.6808, 0.0462], [-0.0, 0.0462, -0.6618]], "total_site_moment_bohr_magnetons": 0.0, "start_made_by": "relaxation in the learned potential PET-OMat", "start_angstrom": {"symbols": ["Cu", "Cu", "Cu", "Cu", "Cu", "Cu", "Cu", "Cu", "Cu", "Cu", "Cu", "Cu", "Cu", "Cu", "Cu", "Cu", "Cu", "Cu", "Cu", "Cu", "Cu", "Cu", "Cu", "Cu", "Cu", "Cu", "Cu", "Cu", "Cu", "Cu", "Cu", "Cu", "Cu", "Cu", "Cu", "Cu", "Cu", "Cu", "Cu", "Cu", "Cu", "Cu", "Cu", "Cu", "Cu", "Cu", "Cu", "Cu", "Cu", "Cu", "Cu", "Cu", "Cu", "Cu", "Cu", "Cu", "Cu", "Cu", "Cu", "Cu", "Cu", "Cu", "Cu", "Cu", "Cu", "Cu", "Cu", "Cu", "Cu", "Cu", "Cu", "Cu", "Cu", "Cu", "Cu", "Cu", "Cu", "Cu", "Cu", "Cu", "Cu", "Cu", "Cu", "Cu", "Cu", "Cu", "Cu", "Cu", "Os", "Cu", "Cu", "Cu", "Cu", "Cu", "Cu", "Cu"], "cell": [[7.587539, 0.0, 0.0], [0.0, 7.587539, 0.0], [0.0, 2.402721, 19.598203]], "positions": [[5.688943, 9.37581, 15.165964], [6.954745, 3.925917, 15.798236], [5.687704, 6.06391, 16.307762], [6.953239, 8.135555, 16.928024], [5.689657, 2.65511, 17.555987], [6.953437, 4.789432, 18.121089], [5.688852, 6.882308, 18.71812], [6.954107, 8.980016, 19.322876], [0.630705, 1.117548, 0.30945], [1.894891, 3.215598, 0.914363], [0.630705, 5.311163, 1.507966], [1.894248, 7.441162, 2.080269], [0.630705, 1.958283, 2.7059], [1.894023, 4.042871, 3.318466], [0.630705, 6.170345, 3.84227], [1.898028, 0.718564, 4.473499], [6.953854, 7.340408, 14.462448], [6.961526, 3.086384, 13.512886], [5.694047, 5.153573, 13.971467], [0.630705, 6.909601, 12.357528], [6.95674, 8.960065, 11.888441], [0.630705, 3.620729, 11.445374], [6.959943, 5.646688, 10.661404], [0.630705, 7.743986, 10.027753], [6.971886, 2.344871, 9.610975], [0.630705, 4.430541, 8.924357], [6.956114, 6.471155, 8.194495], [0.630705, 1.10906, 7.756713], [6.959491, 3.144136, 7.244622], [1.893975, 4.931078, 5.682194], [0.630705, 7.000826, 6.131856], [0.630705, 2.760719, 5.144765], [0.630705, 9.374188, 15.171502], [1.894203, 3.925917, 15.798236], [0.630705, 6.059116, 16.295334], [1.895709, 8.135555, 16.928024], [0.630705, 2.655493, 17.555176], [1.895511, 4.789432, 18.121089], [0.630705, 6.880412, 18.712913], [1.894841, 8.980016, 19.322876], [3.159294, 1.116385, 0.310494], [4.424474, 3.216175, 0.916379], [3.15959, 5.310965, 1.509248], [4.424474, 7.440839, 2.07967], [3.159437, 1.957882, 2.702571], [4.424474, 4.042087, 3.318489], [3.158612, 6.171056, 3.837987], [4.424474, 0.715261, 4.470299], [1.895095, 7.340408, 14.462448], [1.887423, 3.086384, 13.512886], [0.630705, 5.155756, 13.945081], [3.151394, 6.879058, 12.363782], [1.892209, 8.960065, 11.888441], [3.15151, 3.631571, 11.470564], [1.889006, 5.646688, 10.661404], [3.161173, 7.729482, 10.044195], [1.877063, 2.344871, 9.610975], [3.146982, 4.443082, 8.924464], [1.892834, 6.471155, 8.194495], [3.159441, 1.099534, 7.771665], [1.889458, 3.144136, 7.244622], [4.424474, 4.932722, 5.672911], [3.15637, 6.994161, 6.128676], [3.161476, 2.767116, 5.140148], [3.160006, 9.37581, 15.165964], [4.424474, 3.929014, 15.807313], [3.161244, 6.06391, 16.307762], [4.424474, 8.138093, 16.928675], [3.159292, 2.65511, 17.555987], [4.424474, 4.789099, 18.126156], [3.160097, 6.882308, 18.71812], [4.424474, 8.981087, 19.323518], [5.689654, 1.116385, 0.310494], [6.954058, 3.215598, 0.914363], [5.689359, 5.310965, 1.509248], [6.954701, 7.441162, 2.080269], [5.689512, 1.957882, 2.702571], [6.954925, 4.042871, 3.318466], [5.690337, 6.171056, 3.837987], [6.95092, 0.718564, 4.473499], [4.424474, 7.344253, 14.454286], [4.424474, 3.106014, 13.524697], [3.154901, 5.153573, 13.971467], [5.697555, 6.879058, 12.363782], [4.424474, 8.933714, 11.97121], [5.697439, 3.631571, 11.470564], [4.424474, 5.635323, 10.6657], [5.687776, 7.729482, 10.044195], [4.424474, 2.351574, 9.652216], [5.701967, 4.443082, 8.924464], [4.424474, 6.453637, 8.187614], [5.689507, 1.099534, 7.771665], [4.424474, 3.152619, 7.240994], [6.954973, 4.931078, 5.682194], [5.692579, 6.994161, 6.128676], [5.687472, 2.767116, 5.140148]]}, "relaxed_by_dft_angstrom": {"symbols": ["Cu", "Cu", "Cu", "Cu", "Cu", "Cu", "Cu", "Cu", "Cu", "Cu", "Cu", "Cu", "Cu", "Cu", "Cu", "Cu", "Cu", "Cu", "Cu", "Cu", "Cu", "Cu", "Cu", "Cu", "Cu", "Cu", "Cu", "Cu", "Cu", "Cu", "Cu", "Cu", "Cu", "Cu", "Cu", "Cu", "Cu", "Cu", "Cu", "Cu", "Cu", "Cu", "Cu", "Cu", "Cu", "Cu", "Cu", "Cu", "Cu", "Cu", "Cu", "Cu", "Cu", "Cu", "Cu", "Cu", "Cu", "Cu", "Cu", "Cu", "Cu", "Cu", "Cu", "Cu", "Cu", "Cu", "Cu", "Cu", "Cu", "Cu", "Cu", "Cu", "Cu", "Cu", "Cu", "Cu", "Cu", "Cu", "Cu", "Cu", "Cu", "Cu", "Cu", "Cu", "Cu", "Cu", "Cu", "Cu", "Os", "Cu", "Cu", "Cu", "Cu", "Cu", "Cu", "Cu"], "cell": [[7.587539, 0.0, 0.0], [0.0, 7.587539, 0.0], [0.0, 2.402721, 19.598203]], "positions": [[5.689142, 9.37829, 15.168281], [6.953315, 3.926264, 15.794387], [5.68592, 6.063863, 16.310548], [6.953956, 8.138662, 16.928535], [5.6905, 2.656653, 17.555435], [6.953448, 4.79217, 18.119427], [5.689424, 6.88329, 18.716912], [6.954452, 8.982574, 19.32392], [0.630705, 1.116843, 0.30549], [1.89573, 3.213095, 0.915981], [0.630705, 5.307542, 1.502801], [1.893158, 7.441421, 2.082656], [0.630705, 1.955011, 2.706887], [1.895013, 4.040993, 3.316173], [0.630705, 6.1685, 3.841722], [1.897875, 0.714738, 4.474359], [6.954562, 7.337675, 14.472025], [6.960823, 3.087752, 13.508419], [5.693167, 5.156647, 13.976332], [0.630705, 6.918596, 12.360144], [6.955918, 8.966184, 11.876574], [0.630705, 3.613674, 11.43379], [6.960513, 5.646369, 10.666814], [0.630705, 7.747316, 10.027719], [6.974046, 2.346418, 9.605479], [0.630705, 4.432061, 8.92959], [6.957087, 6.477107, 8.20441], [0.630705, 1.109519, 7.758261], [6.955575, 3.145673, 7.247306], [1.891654, 4.923966, 5.671806], [0.630705, 6.994904, 6.135653], [0.630705, 2.764621, 5.143229], [0.630705, 9.379067, 15.172377], [1.895633, 3.926264, 15.794387], [0.630705, 6.05841, 16.290369], [1.894992, 8.138662, 16.928535], [0.630705, 2.657078, 17.550731], [1.895501, 4.79217, 18.119427], [0.630705, 6.88019, 18.708977], [1.894497, 8.982574, 19.32392], [3.159339, 1.115873, 0.310658], [4.424474, 3.217701, 0.918287], [3.158103, 5.310644, 1.50783], [4.424474, 7.439007, 2.080126], [3.161351, 1.953069, 2.703576], [4.424474, 4.040472, 3.314007], [3.158275, 6.169966, 3.836835], [4.424474, 0.706145, 4.47099], [1.894386, 7.337675, 14.472025], [1.888126, 3.087752, 13.508419], [0.630705, 5.156125, 13.944723], [3.151275, 6.888305, 12.370135], [1.89303, 8.966184, 11.876574], [3.152079, 3.63093, 11.466691], [1.888435, 5.646369, 10.666814], [3.160381, 7.723741, 10.049666], [1.874903, 2.346418, 9.605479], [3.147769, 4.450757, 8.932188], [1.891862, 6.477107, 8.20441], [3.157077, 1.09197, 7.769236], [1.893374, 3.145673, 7.247306], [4.424474, 4.926633, 5.659025], [3.155118, 6.980403, 6.129549], [3.161367, 2.765935, 5.134716], [3.159807, 9.37829, 15.168281], [4.424474, 3.928608, 15.806677], [3.163028, 6.063863, 16.310548], [4.424474, 8.142412, 16.931264], [3.158449, 2.656653, 17.555435], [4.424474, 4.789707, 18.130477], [3.159525, 6.88329, 18.716912], [4.424474, 8.981926, 19.324637], [5.689609, 1.115873, 0.310658], [6.953218, 3.213095, 0.915981], [5.690846, 5.310644, 1.50783], [6.955791, 7.441421, 2.082656], [5.687597, 1.953069, 2.703576], [6.953936, 4.040993, 3.316173], [5.690674, 6.169966, 3.836835], [6.951074, 0.714738, 4.474359], [4.424474, 7.342292, 14.46378], [4.424474, 3.108205, 13.52333], [3.155781, 5.156647, 13.976332], [5.697674, 6.888305, 12.370135], [4.424474, 8.936306, 11.969755], [5.69687, 3.63093, 11.466691], [4.424474, 5.640423, 10.672943], [5.688568, 7.723741, 10.049666], [4.424474, 2.350448, 9.640432], [5.701179, 4.450757, 8.932188], [4.424474, 6.458466, 8.197392], [5.691872, 1.09197, 7.769236], [4.424474, 3.158077, 7.239528], [6.957295, 4.923966, 5.671806], [5.693831, 6.980403, 6.129549], [5.687581, 2.765935, 5.134716]]}}, {"cell": "clean Σ5(100) twist boundary", "dft_version": "0.2.0", "k_mesh": [4, 4, 2], "energy_eV": -663116.5369925527, "stress_GPa": [[1.9178, -0.0, -0.0], [-0.0, 1.9178, -0.0], [-0.0, -0.0, 0.3681]], "total_site_moment_bohr_magnetons": 0.0, "start_made_by": "relaxation in the learned potential PET-OMat", "start_angstrom": {"symbols": ["Cu", "Cu", "Cu", "Cu", "Cu", "Cu", "Cu", "Cu", "Cu", "Cu", "Cu", "Cu", "Cu", "Cu", "Cu", "Cu", "Cu", "Cu", "Cu", "Cu", "Cu", "Cu", "Cu", "Cu", "Cu", "Cu", "Cu", "Cu", "Cu", "Cu", "Cu", "Cu", "Cu", "Cu", "Cu", "Cu", "Cu", "Cu", "Cu", "Cu", "Cu", "Cu", "Cu", "Cu", "Cu", "Cu", "Cu", "Cu", "Cu", "Cu", "Cu", "Cu", "Cu", "Cu", "Cu", "Cu", "Cu", "Cu", "Cu", "Cu", "Cu", "Cu", "Cu", "Cu", "Cu", "Cu", "Cu", "Cu", "Cu", "Cu", "Cu", "Cu", "Cu", "Cu", "Cu", "Cu", "Cu", "Cu", "Cu", "Cu", "Cu", "Cu", "Cu", "Cu", "Cu", "Cu", "Cu", "Cu", "Cu", "Cu", "Cu", "Cu", "Cu", "Cu", "Cu", "Cu", "Cu", "Cu", "Cu", "Cu"], "cell": [[7.587539, -2.52918, 0.0], [2.52918, 7.587539, 0.0], [0.0, 0.0, 18.470154]], "positions": [[7.261656, 2.404228, 14.941692], [2.287667, 2.34322, 14.941692], [2.275986, 4.945088, 14.718425], [9.851844, 5.017777, 14.941692], [7.407034, -0.10159, 14.941692], [8.618643, 3.662441, 16.676034], [3.520868, 3.698556, 16.676034], [6.051698, 1.131611, 16.676034], [1.011396, 1.151319, 16.74681], [8.616992, 1.171027, 16.676034], [9.851674, 4.936952, 0.010568], [7.326209, -0.10142, 0.010568], [7.342481, 2.404058, 0.010568], [2.287837, 2.424045, 0.010568], [2.275986, 4.945088, 0.010568], [1.011396, 1.151319, 1.74448], [8.616992, 1.171027, 1.815255], [8.618643, 3.662441, 1.815255], [3.520868, 3.698556, 1.815255], [6.051698, 1.131611, 1.815255], [2.287667, 2.34322, 3.549598], [2.275986, 4.945088, 3.772865], [4.793484, 2.488598, 3.549598], [7.407034, -0.10159, 3.549598], [7.261656, 2.404228, 3.549598], [8.144241, 2.110033, 12.784675], [2.581862, 3.225805, 12.784675], [9.557648, 4.135192, 12.784675], [6.524449, 0.192605, 12.784675], [1.011396, 1.151319, 13.007942], [2.275986, 4.945088, 10.979556], [4.32593, 3.430202, 11.050332], [6.320052, 1.936674, 11.050332], [8.348638, 0.365964, 11.050332], [7.81358, 3.930795, 11.050332], [6.58921, 0.144246, 9.245645], [1.011396, 1.151319, 9.245645], [8.07948, 2.158392, 9.245645], [2.533503, 3.161043, 9.245645], [9.606008, 4.199954, 9.245645], [8.348638, 0.365964, 7.440958], [2.755221, 1.401616, 7.440958], [2.275986, 4.945088, 7.511734], [4.32593, 3.430202, 7.440958], [6.320052, 1.936674, 7.440958], [2.581862, 3.225805, 5.706615], [9.557648, 4.135192, 5.706615], [6.524449, 0.192605, 5.706615], [1.011396, 1.151319, 5.483348], [8.144241, 2.110033, 5.706615], [2.203297, -0.124952, 14.941692], [7.346026, 4.872399, 14.941692], [4.805165, -0.113271, 14.718425], [4.793484, 2.488598, 14.941692], [4.877854, 4.956769, 14.941692], [3.560284, 1.133261, 16.676034], [6.050047, -1.359803, 16.676034], [3.522518, 6.18997, 16.676034], [6.069755, 3.680498, 16.74681], [6.087813, 6.229386, 16.676034], [4.793315, 2.407773, 0.010568], [4.797029, 4.956939, 0.010568], [2.284122, -0.125121, 0.010568], [7.346196, 4.953224, 0.010568], [4.805165, -0.113271, 0.010568], [6.069755, 3.680498, 1.74448], [6.087813, 6.229386, 1.815255], [3.560284, 1.133261, 1.815255], [6.050047, -1.359803, 1.815255], [3.522518, 6.18997, 1.815255], [7.346026, 4.872399, 3.549598], [4.805165, -0.113271, 3.772865], [9.851844, 5.017777, 3.549598], [4.877854, 4.956769, 3.549598], [2.203297, -0.124952, 3.549598], [3.085882, -0.419147, 12.784675], [7.640221, 5.754985, 12.784675], [4.499289, 1.606012, 12.784675], [3.995269, 5.250964, 12.784675], [6.069755, 3.680498, 13.007942], [4.805165, -0.113271, 10.979556], [6.85511, -1.628157, 11.050332], [3.790872, 6.995033, 11.050332], [5.819459, 5.424323, 11.050332], [2.755221, 1.401616, 11.050332], [4.060031, 5.202605, 9.245645], [6.069755, 3.680498, 9.245645], [3.021121, -0.370788, 9.245645], [7.591862, 5.690223, 9.245645], [4.547649, 1.670774, 9.245645], [5.819459, 5.424323, 7.440958], [7.81358, 3.930795, 7.440958], [4.805165, -0.113271, 7.511734], [6.85511, -1.628157, 7.440958], [3.790872, 6.995033, 7.440958], [7.640221, 5.754985, 5.706615], [4.499289, 1.606012, 5.706615], [3.995269, 5.250964, 5.706615], [6.069755, 3.680498, 5.483348], [3.085882, -0.419147, 5.706615]]}, "relaxed_by_dft_angstrom": {"symbols": ["Cu", "Cu", "Cu", "Cu", "Cu", "Cu", "Cu", "Cu", "Cu", "Cu", "Cu", "Cu", "Cu", "Cu", "Cu", "Cu", "Cu", "Cu", "Cu", "Cu", "Cu", "Cu", "Cu", "Cu", "Cu", "Cu", "Cu", "Cu", "Cu", "Cu", "Cu", "Cu", "Cu", "Cu", "Cu", "Cu", "Cu", "Cu", "Cu", "Cu", "Cu", "Cu", "Cu", "Cu", "Cu", "Cu", "Cu", "Cu", "Cu", "Cu", "Cu", "Cu", "Cu", "Cu", "Cu", "Cu", "Cu", "Cu", "Cu", "Cu", "Cu", "Cu", "Cu", "Cu", "Cu", "Cu", "Cu", "Cu", "Cu", "Cu", "Cu", "Cu", "Cu", "Cu", "Cu", "Cu", "Cu", "Cu", "Cu", "Cu", "Cu", "Cu", "Cu", "Cu", "Cu", "Cu", "Cu", "Cu", "Cu", "Cu", "Cu", "Cu", "Cu", "Cu", "Cu", "Cu", "Cu", "Cu", "Cu", "Cu"], "cell": [[7.587539, -2.52918, 0.0], [2.52918, 7.587539, 0.0], [0.0, 0.0, 18.470154]], "positions": [[7.261656, 2.404228, 14.941692], [2.287667, 2.34322, 14.941692], [2.275986, 4.945088, 14.718425], [9.851844, 5.017777, 14.941692], [7.407034, -0.10159, 14.941692], [8.618643, 3.662441, 16.676035], [3.520868, 3.698556, 16.676035], [6.051698, 1.131611, 16.676035], [1.011396, 1.151319, 16.74681], [8.616992, 1.171027, 16.676035], [9.851674, 4.936952, 0.010568], [7.326209, -0.10142, 0.010568], [7.342481, 2.404058, 0.010568], [2.287836, 2.424045, 0.010568], [2.275986, 4.945088, 0.010568], [1.011396, 1.151319, 1.744479], [8.616992, 1.171027, 1.815255], [8.618643, 3.662441, 1.815255], [3.520868, 3.698556, 1.815255], [6.051698, 1.131611, 1.815255], [2.287667, 2.34322, 3.549598], [2.275986, 4.945088, 3.772865], [4.793484, 2.488598, 3.549598], [7.407034, -0.10159, 3.549598], [7.261656, 2.404228, 3.549598], [8.144241, 2.110032, 12.784675], [2.581862, 3.225805, 12.784675], [9.557649, 4.135192, 12.784675], [6.524449, 0.192605, 12.784675], [1.011396, 1.151319, 13.007942], [2.275986, 4.945088, 10.979556], [4.32593, 3.430202, 11.050332], [6.320052, 1.936674, 11.050332], [8.348638, 0.365964, 11.050332], [7.81358, 3.930795, 11.050332], [6.58921, 0.144246, 9.245645], [1.011396, 1.151319, 9.245645], [8.07948, 2.158392, 9.245645], [2.533503, 3.161043, 9.245645], [9.606008, 4.199954, 9.245645], [8.348638, 0.365964, 7.440958], [2.755221, 1.401616, 7.440958], [2.275986, 4.945088, 7.511733], [4.32593, 3.430202, 7.440958], [6.320052, 1.936674, 7.440958], [2.581862, 3.225805, 5.706615], [9.557649, 4.135192, 5.706615], [6.524449, 0.192605, 5.706615], [1.011396, 1.151319, 5.483348], [8.144241, 2.110032, 5.706615], [2.203297, -0.124952, 14.941692], [7.346026, 4.872399, 14.941692], [4.805165, -0.113271, 14.718425], [4.793484, 2.488598, 14.941692], [4.877854, 4.956769, 14.941692], [3.560283, 1.133261, 16.676035], [6.050047, -1.359803, 16.676035], [3.522518, 6.18997, 16.676035], [6.069755, 3.680498, 16.74681], [6.087813, 6.229386, 16.676035], [4.793315, 2.407773, 0.010568], [4.797029, 4.956939, 0.010568], [2.284122, -0.125122, 0.010568], [7.346196, 4.953224, 0.010568], [4.805165, -0.113271, 0.010568], [6.069755, 3.680498, 1.744479], [6.087813, 6.229386, 1.815255], [3.560283, 1.133261, 1.815255], [6.050047, -1.359803, 1.815255], [3.522518, 6.18997, 1.815255], [7.346026, 4.872399, 3.549598], [4.805165, -0.113271, 3.772865], [9.851844, 5.017777, 3.549598], [4.877854, 4.956769, 3.549598], [2.203297, -0.124952, 3.549598], [3.085882, -0.419147, 12.784675], [7.640221, 5.754985, 12.784675], [4.499289, 1.606012, 12.784675], [3.995269, 5.250964, 12.784675], [6.069755, 3.680498, 13.007942], [4.805165, -0.113271, 10.979556], [6.85511, -1.628158, 11.050332], [3.790872, 6.995033, 11.050332], [5.819459, 5.424323, 11.050332], [2.755221, 1.401616, 11.050332], [4.060031, 5.202605, 9.245645], [6.069755, 3.680498, 9.245645], [3.02112, -0.370788, 9.245645], [7.591862, 5.690223, 9.245645], [4.547648, 1.670774, 9.245645], [5.819459, 5.424323, 7.440958], [7.81358, 3.930795, 7.440958], [4.805165, -0.113271, 7.511733], [6.85511, -1.628158, 7.440958], [3.790872, 6.995033, 7.440958], [7.640221, 5.754985, 5.706615], [4.499289, 1.606012, 5.706615], [3.995269, 5.250964, 5.706615], [6.069755, 3.680498, 5.483348], [3.085882, -0.419147, 5.706615]]}}, {"cell": "Σ5(100) twist boundary with one Os", "site": "in place of one Cu, 0.0 Å from site 3, with like sites only 2.49 Å apart, 12 neighbours at 2.52–2.63 Å and the next at 3.51", "energy_from_the_grain_eV": -0.189, "dft_version": "0.2.0", "k_mesh": [4, 4, 2], "energy_eV": -667881.5744711242, "stress_GPa": [[1.4997, -0.0098, 0.1337], [-0.0098, 1.5095, 0.0264], [0.1337, 0.0264, -0.1154]], "total_site_moment_bohr_magnetons": 0.0, "start_made_by": "relaxation in the learned potential PET-OMat", "start_angstrom": {"symbols": ["Cu", "Cu", "Cu", "Cu", "Cu", "Cu", "Cu", "Cu", "Cu", "Cu", "Cu", "Cu", "Cu", "Cu", "Cu", "Cu", "Cu", "Cu", "Cu", "Cu", "Cu", "Cu", "Cu", "Cu", "Cu", "Cu", "Cu", "Cu", "Cu", "Cu", "Cu", "Cu", "Cu", "Cu", "Cu", "Cu", "Cu", "Cu", "Cu", "Cu", "Cu", "Cu", "Cu", "Cu", "Cu", "Cu", "Cu", "Cu", "Cu", "Cu", "Cu", "Cu", "Cu", "Cu", "Cu", "Os", "Cu", "Cu", "Cu", "Cu", "Cu", "Cu", "Cu", "Cu", "Cu", "Cu", "Cu", "Cu", "Cu", "Cu", "Cu", "Cu", "Cu", "Cu", "Cu", "Cu", "Cu", "Cu", "Cu", "Cu", "Cu", "Cu", "Cu", "Cu", "Cu", "Cu", "Cu", "Cu", "Cu", "Cu", "Cu", "Cu", "Cu", "Cu", "Cu", "Cu", "Cu", "Cu", "Cu", "Cu"], "cell": [[7.587539, -2.52918, 0.0], [2.52918, 7.587539, 0.0], [0.0, 0.0, 18.470154]], "positions": [[7.247711, 2.381316, 14.928624], [2.231628, 2.352807, 14.91084], [2.26873, 4.958582, 14.71429], [9.80622, 5.010936, 14.938874], [7.363695, -0.124878, 14.950303], [8.592348, 3.647093, 16.679608], [3.495779, 3.692321, 16.678292], [6.056387, 1.116791, 16.687309], [0.965303, 1.134723, 16.74608], [8.591475, 1.162945, 16.677246], [9.819695, 4.919091, 0.026025], [7.306329, -0.120406, 0.028309], [7.331606, 2.384592, 0.027895], [2.261311, 2.40961, 0.0265], [2.253817, 4.932593, 0.022886], [0.991436, 1.13016, 1.763871], [8.600775, 1.152241, 1.83218], [8.59799, 3.640412, 1.837461], [3.497999, 3.680503, 1.830587], [6.033935, 1.112045, 1.831967], [2.268947, 2.327944, 3.566367], [2.264231, 4.941836, 3.787031], [4.774147, 2.4725, 3.557776], [7.386902, -0.130465, 3.552292], [7.240118, 2.375824, 3.574703], [8.173275, 2.132968, 12.782947], [2.617331, 3.254605, 12.775849], [9.594813, 4.153248, 12.771449], [6.547914, 0.221121, 12.781256], [1.012086, 1.170956, 12.991182], [2.304235, 4.970654, 10.974856], [4.354511, 3.464338, 11.045355], [6.351688, 1.96294, 11.043648], [8.374432, 0.391276, 11.04904], [7.841254, 3.955347, 11.052742], [6.614852, 0.168768, 9.247048], [1.037135, 1.178945, 9.245447], [8.106026, 2.183144, 9.245955], [2.558582, 3.187737, 9.245168], [9.631064, 4.225264, 9.244582], [8.371761, 0.390117, 7.441163], [2.777923, 1.429574, 7.446797], [2.302661, 4.967126, 7.516507], [4.349337, 3.459254, 7.446148], [6.344372, 1.961878, 7.45053], [2.60944, 3.248358, 5.705982], [9.583207, 4.156278, 5.726968], [6.545041, 0.225693, 5.708869], [1.01981, 1.167115, 5.494733], [8.167136, 2.140069, 5.720167], [2.156115, -0.163058, 14.910755], [7.315725, 4.853093, 14.93866], [4.777484, -0.115176, 14.718622], [4.775985, 2.479843, 14.925497], [4.853066, 4.925202, 14.948566], [3.527564, 1.109061, 16.663932], [6.01935, -1.383395, 16.690547], [3.488827, 6.171294, 16.680785], [6.055309, 3.654701, 16.753573], [6.054487, 6.176513, 16.684382], [4.779856, 2.390567, 0.030804], [4.772971, 4.930657, 0.026201], [2.248125, -0.15456, 0.031629], [7.320273, 4.922293, 0.028704], [4.785364, -0.143949, 0.031837], [6.054033, 3.656154, 1.761666], [6.065639, 6.20832, 1.836829], [3.537811, 1.110817, 1.840822], [6.024528, -1.382046, 1.828067], [3.500705, 6.17333, 1.827566], [7.326989, 4.854902, 3.567421], [4.793737, -0.117896, 3.783012], [9.830746, 5.000226, 3.560468], [4.856454, 4.928265, 3.552204], [2.177854, -0.153761, 3.57472], [3.11506, -0.379405, 12.767501], [7.677443, 5.775318, 12.798756], [4.537373, 1.63507, 12.75338], [4.029428, 5.290458, 12.786722], [6.086405, 3.697521, 13.003683], [4.834752, -0.092706, 10.978034], [6.877168, -1.604733, 11.043321], [3.818947, 7.02168, 11.043224], [5.8526, 5.451045, 11.053169], [2.779715, 1.431497, 11.044157], [4.088603, 5.230263, 9.247715], [6.096771, 3.708411, 9.247997], [3.049122, -0.345084, 9.245893], [7.6169, 5.714077, 9.24647], [4.573066, 1.69773, 9.247209], [5.844814, 5.449585, 7.440645], [7.835013, 3.957016, 7.445831], [4.831484, -0.090868, 7.517336], [6.877371, -1.601117, 7.444952], [3.816235, 7.021411, 7.450132], [7.667085, 5.777354, 5.704995], [4.525241, 1.628449, 5.726166], [4.01748, 5.28724, 5.708717], [6.07686, 3.695032, 5.492734], [3.109549, -0.384969, 5.720207]]}, "relaxed_by_dft_angstrom": {"symbols": ["Cu", "Cu", "Cu", "Cu", "Cu", "Cu", "Cu", "Cu", "Cu", "Cu", "Cu", "Cu", "Cu", "Cu", "Cu", "Cu", "Cu", "Cu", "Cu", "Cu", "Cu", "Cu", "Cu", "Cu", "Cu", "Cu", "Cu", "Cu", "Cu", "Cu", "Cu", "Cu", "Cu", "Cu", "Cu", "Cu", "Cu", "Cu", "Cu", "Cu", "Cu", "Cu", "Cu", "Cu", "Cu", "Cu", "Cu", "Cu", "Cu", "Cu", "Cu", "Cu", "Cu", "Cu", "Cu", "Os", "Cu", "Cu", "Cu", "Cu", "Cu", "Cu", "Cu", "Cu", "Cu", "Cu", "Cu", "Cu", "Cu", "Cu", "Cu", "Cu", "Cu", "Cu", "Cu", "Cu", "Cu", "Cu", "Cu", "Cu", "Cu", "Cu", "Cu", "Cu", "Cu", "Cu", "Cu", "Cu", "Cu", "Cu", "Cu", "Cu", "Cu", "Cu", "Cu", "Cu", "Cu", "Cu", "Cu", "Cu"], "cell": [[7.587539, -2.52918, 0.0], [2.52918, 7.587539, 0.0], [0.0, 0.0, 18.470154]], "positions": [[7.247486, 2.384257, 14.928196], [2.232884, 2.359988, 14.911358], [2.265341, 4.956322, 14.715375], [9.806923, 5.010345, 14.9395], [7.367544, -0.121308, 14.949149], [8.588603, 3.648286, 16.679746], [3.500646, 3.695389, 16.683199], [6.063212, 1.115778, 16.68981], [0.963763, 1.137429, 16.74526], [8.596953, 1.164818, 16.679772], [9.81924, 4.923435, 0.023129], [7.308463, -0.117926, 0.027368], [7.32989, 2.382327, 0.028667], [2.262667, 2.409567, 0.02828], [2.255794, 4.932227, 0.024105], [0.991542, 1.132879, 1.760954], [8.600867, 1.153224, 1.833923], [8.596262, 3.642787, 1.83305], [3.501722, 3.681368, 1.828742], [6.036378, 1.111965, 1.833217], [2.273043, 2.332502, 3.564622], [2.262483, 4.940065, 3.786419], [4.776245, 2.469612, 3.557367], [7.386854, -0.127979, 3.553763], [7.243303, 2.380988, 3.573233], [8.174046, 2.13336, 12.780446], [2.617655, 3.251239, 12.77131], [9.596029, 4.155034, 12.770418], [6.551703, 0.217874, 12.778748], [1.015778, 1.172563, 12.992529], [2.30417, 4.969542, 10.970335], [4.35408, 3.464007, 11.04435], [6.348997, 1.962678, 11.046751], [8.377602, 0.389356, 11.046631], [7.842256, 3.953392, 11.050066], [6.614739, 0.171969, 9.249666], [1.037038, 1.177903, 9.243793], [8.103837, 2.17967, 9.248852], [2.560669, 3.185085, 9.243007], [9.628431, 4.226663, 9.246369], [8.371019, 0.389849, 7.442462], [2.778973, 1.426271, 7.448695], [2.299799, 4.966721, 7.520424], [4.347308, 3.462702, 7.445686], [6.341315, 1.961797, 7.450588], [2.60491, 3.244471, 5.709578], [9.580927, 4.158664, 5.72675], [6.541988, 0.224824, 5.709334], [1.020304, 1.167912, 5.493518], [8.163097, 2.138468, 5.720438], [2.155688, -0.164298, 14.908632], [7.311856, 4.859038, 14.937162], [4.783954, -0.120903, 14.711778], [4.778399, 2.47866, 14.923227], [4.846001, 4.923148, 14.948704], [3.529798, 1.10531, 16.66837], [6.015179, -1.3795, 16.688949], [3.486302, 6.175423, 16.683472], [6.053497, 3.651216, 16.754395], [6.048757, 6.169494, 16.6859], [4.782143, 2.390546, 0.037753], [4.773992, 4.931914, 0.02841], [2.245948, -0.158982, 0.037814], [7.319612, 4.924725, 0.026906], [4.788447, -0.147483, 0.035771], [6.057537, 3.658349, 1.764227], [6.067233, 6.205784, 1.836695], [3.53767, 1.111293, 1.836281], [6.031534, -1.383572, 1.82914], [3.497559, 6.173219, 1.831957], [7.331604, 4.860729, 3.569367], [4.791833, -0.118085, 3.781794], [9.836454, 4.998289, 3.56013], [4.856271, 4.930074, 3.553084], [2.185609, -0.147615, 3.570517], [3.114022, -0.381327, 12.768126], [7.678661, 5.772763, 12.7912], [4.536619, 1.62958, 12.755464], [4.02668, 5.290061, 12.784474], [6.083821, 3.697973, 13.001021], [4.833364, -0.093375, 10.97418], [6.878525, -1.602985, 11.038439], [3.818452, 7.023506, 11.044537], [5.853285, 5.450728, 11.051607], [2.783703, 1.428153, 11.038415], [4.088028, 5.232455, 9.250352], [6.096322, 3.708091, 9.248825], [3.046936, -0.349056, 9.245342], [7.617515, 5.711899, 9.244007], [4.573135, 1.699437, 9.245803], [5.842169, 5.449074, 7.440907], [7.836202, 3.953757, 7.44729], [4.829324, -0.090953, 7.520633], [6.876202, -1.597509, 7.446171], [3.811999, 7.020109, 7.450906], [7.661929, 5.775804, 5.711127], [4.523777, 1.629326, 5.72701], [4.012438, 5.285171, 5.708562], [6.076729, 3.696469, 5.493538], [3.104394, -0.386723, 5.720601]]}}, {"cell": "Σ5(100) twist boundary with one Os", "site": "in place of one Cu, 0.0 Å from site 2, 12 neighbours at 2.62–2.64 Å and the next at 3.53", "energy_from_the_grain_eV": -0.186, "dft_version": "0.2.0", "k_mesh": [4, 4, 2], "energy_eV": -667881.5757150138, "stress_GPa": [[1.6962, -0.0, -0.0], [-0.0, 1.6962, -0.0], [-0.0, -0.0, 0.1751]], "total_site_moment_bohr_magnetons": 0.0, "start_made_by": "relaxation in the learned potential PET-OMat", "start_angstrom": {"symbols": ["Cu", "Cu", "Cu", "Cu", "Cu", "Cu", "Cu", "Cu", "Cu", "Cu", "Cu", "Cu", "Cu", "Cu", "Cu", "Cu", "Cu", "Cu", "Cu", "Cu", "Cu", "Os", "Cu", "Cu", "Cu", "Cu", "Cu", "Cu", "Cu", "Cu", "Cu", "Cu", "Cu", "Cu", "Cu", "Cu", "Cu", "Cu", "Cu", "Cu", "Cu", "Cu", "Cu", "Cu", "Cu", "Cu", "Cu", "Cu", "Cu", "Cu", "Cu", "Cu", "Cu", "Cu", "Cu", "Cu", "Cu", "Cu", "Cu", "Cu", "Cu", "Cu", "Cu", "Cu", "Cu", "Cu", "Cu", "Cu", "Cu", "Cu", "Cu", "Cu", "Cu", "Cu", "Cu", "Cu", "Cu", "Cu", "Cu", "Cu", "Cu", "Cu", "Cu", "Cu", "Cu", "Cu", "Cu", "Cu", "Cu", "Cu", "Cu", "Cu", "Cu", "Cu", "Cu", "Cu", "Cu", "Cu", "Cu", "Cu"], "cell": [[7.587539, -2.52918, 0.0], [2.52918, 7.587539, 0.0], [0.0, 0.0, 18.470154]], "positions": [[7.261706, 2.407848, 14.944712], [2.288232, 2.346021, 14.944712], [2.276703, 4.948557, 14.722827], [9.852713, 5.021913, 14.944712], [7.409097, -0.096761, 14.944189], [8.619694, 3.666769, 16.678926], [3.521251, 3.701165, 16.678926], [6.051083, 1.134999, 16.675287], [1.012113, 1.154788, 16.747617], [8.61685, 1.17483, 16.678926], [9.853755, 4.943569, 0.008293], [7.327957, -0.093237, 0.012427], [7.34005, 2.40889, 0.008293], [2.28719, 2.424365, 0.008293], [2.276703, 4.948557, 0.005577], [1.012113, 1.154788, 1.748117], [8.61173, 1.174374, 1.81555], [8.619238, 3.671889, 1.81555], [3.521707, 3.696045, 1.81555], [6.045411, 1.138501, 1.81484], [2.280464, 2.340123, 3.555937], [2.276703, 4.948557, 3.765689], [4.792874, 2.481363, 3.55416], [7.397048, -0.096794, 3.55416], [7.255808, 2.415616, 3.555937], [8.145392, 2.112493, 12.789403], [2.583587, 3.229707, 12.789403], [9.557358, 4.138227, 12.789403], [6.525429, 0.194643, 12.788694], [1.012113, 1.154788, 13.012542], [2.276703, 4.948557, 10.984352], [4.326429, 3.434332, 11.056591], [6.322197, 1.940899, 11.056937], [8.350017, 0.369652, 11.056591], [7.814516, 3.933602, 11.056591], [6.589966, 0.148048, 9.257049], [1.012113, 1.154788, 9.25522], [8.080911, 2.160907, 9.250081], [2.535173, 3.165227, 9.250081], [9.605772, 4.202708, 9.250081], [8.348265, 0.365165, 7.451123], [2.75871, 1.407882, 7.451612], [2.276703, 4.948557, 7.517963], [4.330915, 3.43258, 7.451123], [6.323567, 1.93737, 7.451612], [2.58963, 3.224367, 5.714362], [9.551315, 4.143567, 5.714362], [6.522965, 0.186211, 5.719461], [1.012113, 1.154788, 5.494103], [8.140052, 2.10645, 5.714362], [2.202668, -0.122844, 14.944189], [7.348104, 4.874522, 14.944189], [4.805882, -0.109802, 14.718352], [4.792841, 2.493412, 14.944189], [4.879239, 4.960086, 14.944712], [3.561082, 1.135398, 16.675287], [6.050683, -1.355003, 16.675287], [3.524095, 6.193105, 16.678926], [6.070472, 3.683967, 16.747617], [6.089862, 6.232936, 16.675287], [4.789317, 2.412272, 0.012427], [4.800895, 4.959044, 0.008293], [2.283808, -0.126368, 0.012427], [7.351628, 4.955662, 0.012427], [4.805882, -0.109802, 0.006805], [6.070472, 3.683967, 1.748117], [6.095534, 6.229433, 1.81484], [3.557579, 1.129726, 1.81484], [6.054186, -1.34933, 1.81484], [3.529215, 6.193561, 1.81555], [7.348071, 4.886571, 3.55416], [4.805882, -0.109802, 3.778213], [9.860481, 5.027811, 3.555937], [4.885137, 4.952319, 3.555937], [2.214717, -0.122811, 3.55416], [3.086336, -0.414247, 12.788694], [7.639507, 5.75819, 12.788694], [4.501437, 1.609745, 12.788694], [3.995553, 5.255441, 12.789403], [6.070472, 3.683967, 13.012542], [4.805882, -0.109802, 10.986779], [6.856584, -1.626117, 11.056937], [3.790928, 6.998283, 11.056591], [5.818748, 5.427035, 11.056937], [2.755181, 1.406512, 11.056937], [4.060034, 5.207027, 9.250081], [6.070472, 3.683967, 9.25522], [3.021799, -0.367652, 9.257049], [7.592912, 5.693653, 9.257049], [4.548033, 1.674282, 9.257049], [5.817378, 5.430564, 7.451612], [7.81003, 3.935354, 7.451123], [4.805882, -0.109802, 7.527655], [6.853055, -1.627487, 7.451612], [3.79268, 7.002769, 7.451123], [7.631075, 5.760654, 5.719461], [4.50987, 1.607281, 5.719461], [4.000893, 5.261484, 5.714362], [6.070472, 3.683967, 5.494103], [3.0888, -0.405815, 5.719461]]}, "relaxed_by_dft_angstrom": {"symbols": ["Cu", "Cu", "Cu", "Cu", "Cu", "Cu", "Cu", "Cu", "Cu", "Cu", "Cu", "Cu", "Cu", "Cu", "Cu", "Cu", "Cu", "Cu", "Cu", "Cu", "Cu", "Os", "Cu", "Cu", "Cu", "Cu", "Cu", "Cu", "Cu", "Cu", "Cu", "Cu", "Cu", "Cu", "Cu", "Cu", "Cu", "Cu", "Cu", "Cu", "Cu", "Cu", "Cu", "Cu", "Cu", "Cu", "Cu", "Cu", "Cu", "Cu", "Cu", "Cu", "Cu", "Cu", "Cu", "Cu", "Cu", "Cu", "Cu", "Cu", "Cu", "Cu", "Cu", "Cu", "Cu", "Cu", "Cu", "Cu", "Cu", "Cu", "Cu", "Cu", "Cu", "Cu", "Cu", "Cu", "Cu", "Cu", "Cu", "Cu", "Cu", "Cu", "Cu", "Cu", "Cu", "Cu", "Cu", "Cu", "Cu", "Cu", "Cu", "Cu", "Cu", "Cu", "Cu", "Cu", "Cu", "Cu", "Cu", "Cu"], "cell": [[7.587539, -2.52918, 0.0], [2.52918, 7.587539, 0.0], [0.0, 0.0, 18.470154]], "positions": [[7.263752, 2.40739, 14.945584], [2.28869, 2.348067, 14.945584], [2.276703, 4.948557, 14.72097], [9.852255, 5.019867, 14.945584], [7.408057, -0.098253, 14.945364], [8.619425, 3.666089, 16.678649], [3.52152, 3.701845, 16.678649], [6.050357, 1.135873, 16.674751], [1.012113, 1.154788, 16.748744], [8.61753, 1.17456, 16.678649], [9.851565, 4.943425, 0.007508], [7.326592, -0.091833, 0.00902], [7.340194, 2.4067, 0.007508], [2.28938, 2.424509, 0.007508], [2.276703, 4.948557, 0.007145], [1.012113, 1.154788, 1.743081], [8.611662, 1.173048, 1.811456], [8.617913, 3.671957, 1.811456], [3.523032, 3.695977, 1.811456], [6.045149, 1.141962, 1.813987], [2.279404, 2.336301, 3.557965], [2.276703, 4.948557, 3.769298], [4.79013, 2.483553, 3.550901], [7.399238, -0.094049, 3.550901], [7.251986, 2.416676, 3.557965], [8.14413, 2.114329, 12.78826], [2.581751, 3.228446, 12.78826], [9.559194, 4.139489, 12.78826], [6.526394, 0.195878, 12.78871], [1.012113, 1.154788, 13.011064], [2.276703, 4.948557, 10.98261], [4.325, 3.436108, 11.056102], [6.318232, 1.940661, 11.057194], [8.351793, 0.371081, 11.056102], [7.815945, 3.931826, 11.056102], [6.590273, 0.152556, 9.257472], [1.012113, 1.154788, 9.258461], [8.079445, 2.15874, 9.25087], [2.53734, 3.163761, 9.25087], [9.603604, 4.204174, 9.25087], [8.348318, 0.363516, 7.453495], [2.758696, 1.402406, 7.453087], [2.276703, 4.948557, 7.522745], [4.332564, 3.432633, 7.453495], [6.318091, 1.937384, 7.453087], [2.586786, 3.221501, 5.72352], [9.554159, 4.146433, 5.72352], [6.523256, 0.192748, 5.715912], [1.012113, 1.154788, 5.495715], [8.137186, 2.109294, 5.72352], [2.203708, -0.121352, 14.945364], [7.346612, 4.875562, 14.945364], [4.805882, -0.109802, 14.721446], [4.794333, 2.492372, 14.945364], [4.877193, 4.960544, 14.945584], [3.560207, 1.134672, 16.674751], [6.051558, -1.354277, 16.674751], [3.523415, 6.193374, 16.678649], [6.070472, 3.683967, 16.748744], [6.090588, 6.232061, 16.674751], [4.787913, 2.410907, 0.00902], [4.800751, 4.961234, 0.007508], [2.285173, -0.127771, 0.00902], [7.353031, 4.957028, 0.00902], [4.805882, -0.109802, 0.008173], [6.070472, 3.683967, 1.743081], [6.095796, 6.225973, 1.813987], [3.554118, 1.129464, 1.813987], [6.057647, -1.349069, 1.813987], [3.529283, 6.194886, 1.811456], [7.350815, 4.884381, 3.550901], [4.805882, -0.109802, 3.773341], [9.861541, 5.031633, 3.557965], [4.888959, 4.951258, 3.557965], [2.212527, -0.125555, 3.550901], [3.085371, -0.415483, 12.78871], [7.640743, 5.757226, 12.78871], [4.500202, 1.610709, 12.78871], [3.996814, 5.253605, 12.78826], [6.070472, 3.683967, 13.011064], [4.805882, -0.109802, 10.982323], [6.856346, -1.622152, 11.057194], [3.789152, 6.996854, 11.056102], [5.822713, 5.427273, 11.057194], [2.755419, 1.402547, 11.057194], [4.061499, 5.209195, 9.25087], [6.070472, 3.683967, 9.258461], [3.021492, -0.37216, 9.257472], [7.597421, 5.693346, 9.257472], [4.543524, 1.674588, 9.257472], [5.822854, 5.43055, 7.453087], [7.808381, 3.935302, 7.453495], [4.805882, -0.109802, 7.526537], [6.853069, -1.622011, 7.453087], [3.792627, 7.004418, 7.453495], [7.637613, 5.760363, 5.715912], [4.503332, 1.607572, 5.715912], [4.003759, 5.25864, 5.72352], [6.070472, 3.683967, 5.495715], [3.088509, -0.412353, 5.715912]]}}, {"cell": "Σ5(100) twist boundary with one Os", "site": "in place of one Cu, 0.0 Å from site 4, 12 neighbours at 2.54–2.57 Å and the next at 3.49", "energy_from_the_grain_eV": -0.132, "dft_version": "0.2.0", "k_mesh": [4, 4, 2], "energy_eV": -667881.5149522973, "stress_GPa": [[1.5172, -0.0, -0.0], [-0.0, 1.5172, -0.0], [-0.0, -0.0, -0.242]], "total_site_moment_bohr_magnetons": 0.0, "start_made_by": "relaxation in the learned potential PET-OMat", "start_angstrom": {"symbols": ["Cu", "Cu", "Cu", "Cu", "Cu", "Cu", "Cu", "Cu", "Cu", "Cu", "Cu", "Cu", "Cu", "Cu", "Cu", "Cu", "Cu", "Cu", "Cu", "Cu", "Cu", "Cu", "Cu", "Cu", "Cu", "Cu", "Cu", "Cu", "Cu", "Cu", "Cu", "Cu", "Cu", "Cu", "Cu", "Cu", "Cu", "Cu", "Cu", "Cu", "Cu", "Cu", "Cu", "Cu", "Cu", "Cu", "Cu", "Cu", "Cu", "Cu", "Cu", "Cu", "Cu", "Cu", "Cu", "Cu", "Cu", "Cu", "Cu", "Cu", "Cu", "Cu", "Cu", "Cu", "Cu", "Cu", "Cu", "Cu", "Cu", "Cu", "Cu", "Cu", "Cu", "Cu", "Cu", "Cu", "Cu", "Cu", "Cu", "Cu", "Cu", "Cu", "Cu", "Cu", "Cu", "Cu", "Cu", "Cu", "Cu", "Cu", "Cu", "Cu", "Os", "Cu", "Cu", "Cu", "Cu", "Cu", "Cu", "Cu"], "cell": [[7.587539, -2.52918, 0.0], [2.52918, 7.587539, 0.0], [0.0, 0.0, 18.470154]], "positions": [[7.260015, 2.408805, 14.95166], [2.287276, 2.344331, 14.95166], [2.276703, 4.948557, 14.731337], [9.853669, 5.023604, 14.95166], [7.407822, -0.096073, 14.949825], [8.618784, 3.665865, 16.679796], [3.52216, 3.702069, 16.679796], [6.050987, 1.135515, 16.68054], [1.012113, 1.154788, 16.752412], [8.617754, 1.17392, 16.679796], [9.8509, 4.940342, 0.010645], [7.326471, -0.096934, 0.010039], [7.343277, 2.406036, 0.010645], [2.290044, 2.427593, 0.010645], [2.276703, 4.948557, 0.004624], [1.012113, 1.154788, 1.734291], [8.623695, 1.17552, 1.808722], [8.620385, 3.659924, 1.808722], [3.52056, 3.708011, 1.808722], [6.055738, 1.134201, 1.811841], [2.30221, 2.34941, 3.550068], [2.276703, 4.948557, 3.769417], [4.802388, 2.508032, 3.5282], [7.423716, -0.106308, 3.5282], [7.265095, 2.39387, 3.550068], [8.146884, 2.112692, 12.802407], [2.583388, 3.231199, 12.802407], [9.557556, 4.136735, 12.802407], [6.523407, 0.200971, 12.797148], [1.012113, 1.154788, 13.025732], [2.276703, 4.948557, 10.998137], [4.321126, 3.434683, 11.069793], [6.321946, 1.949417, 11.073999], [8.350367, 0.374954, 11.069793], [7.819819, 3.933252, 11.069793], [6.606737, 0.156735, 9.277979], [1.012113, 1.154788, 9.260443], [8.082394, 2.17539, 9.261228], [2.52069, 3.16671, 9.261228], [9.620254, 4.201225, 9.261228], [8.344356, 0.382134, 7.447954], [2.734959, 1.405297, 7.443106], [2.276703, 4.948557, 7.526094], [4.313946, 3.428672, 7.447954], [6.320982, 1.961122, 7.443106], [2.547933, 3.231823, 5.71411], [9.593012, 4.136111, 5.71411], [6.53888, 0.230182, 5.673239], [1.012113, 1.154788, 5.477781], [8.147508, 2.148147, 5.71411], [2.203942, -0.123531, 14.949825], [7.348792, 4.875797, 14.949825], [4.805882, -0.109802, 14.727464], [4.792153, 2.492138, 14.949825], [4.880929, 4.95913, 14.95166], [3.560565, 1.135303, 16.68054], [6.0512, -1.354907, 16.68054], [3.523191, 6.194015, 16.679796], [6.070472, 3.683967, 16.752412], [6.089958, 6.232419, 16.68054], [4.793014, 2.410786, 0.010039], [4.797667, 4.961899, 0.010645], [2.285294, -0.12267, 0.010039], [7.347931, 4.957148, 0.010039], [4.805882, -0.109802, 0.012528], [6.070472, 3.683967, 1.734291], [6.085207, 6.233733, 1.811841], [3.561879, 1.140053, 1.811841], [6.049886, -1.359658, 1.811841], [3.517249, 6.192414, 1.808722], [7.338557, 4.859903, 3.5282], [4.805882, -0.109802, 3.741127], [9.838734, 5.018524, 3.550068], [4.87585, 4.974065, 3.550068], [2.188049, -0.113296, 3.5282], [3.088358, -0.420575, 12.797148], [7.645835, 5.760212, 12.797148], [4.49511, 1.607722, 12.797148], [3.994061, 5.255243, 12.802407], [6.070472, 3.683967, 13.025732], [4.805882, -0.109802, 10.9986], [6.865101, -1.625866, 11.073999], [3.790578, 6.99298, 11.069793], [5.818999, 5.418518, 11.073999], [2.746663, 1.406261, 11.073999], [4.05855, 5.192545, 9.261228], [6.070472, 3.683967, 9.260443], [3.005027, -0.37634, 9.277979], [7.6016, 5.676882, 9.277979], [4.539345, 1.691053, 9.277979], [5.819963, 5.406813, 7.443106], [7.826999, 3.939263, 7.447954], [4.805882, -0.109802, 7.508088], [6.876806, -1.624902, 7.443106], [3.796588, 6.9858, 7.447954], [7.675046, 5.744739, 5.673239], [4.465898, 1.623195, 5.673239], [3.993437, 5.219787, 5.71411], [6.070472, 3.683967, 5.477781], [3.072885, -0.449786, 5.673239]]}, "relaxed_by_dft_angstrom": {"symbols": ["Cu", "Cu", "Cu", "Cu", "Cu", "Cu", "Cu", "Cu", "Cu", "Cu", "Cu", "Cu", "Cu", "Cu", "Cu", "Cu", "Cu", "Cu", "Cu", "Cu", "Cu", "Cu", "Cu", "Cu", "Cu", "Cu", "Cu", "Cu", "Cu", "Cu", "Cu", "Cu", "Cu", "Cu", "Cu", "Cu", "Cu", "Cu", "Cu", "Cu", "Cu", "Cu", "Cu", "Cu", "Cu", "Cu", "Cu", "Cu", "Cu", "Cu", "Cu", "Cu", "Cu", "Cu", "Cu", "Cu", "Cu", "Cu", "Cu", "Cu", "Cu", "Cu", "Cu", "Cu", "Cu", "Cu", "Cu", "Cu", "Cu", "Cu", "Cu", "Cu", "Cu", "Cu", "Cu", "Cu", "Cu", "Cu", "Cu", "Cu", "Cu", "Cu", "Cu", "Cu", "Cu", "Cu", "Cu", "Cu", "Cu", "Cu", "Cu", "Cu", "Os", "Cu", "Cu", "Cu", "Cu", "Cu", "Cu", "Cu"], "cell": [[7.587539, -2.52918, 0.0], [2.52918, 7.587539, 0.0], [0.0, 0.0, 18.470154]], "positions": [[7.262856, 2.410025, 14.95153], [2.286055, 2.347172, 14.95153], [2.276703, 4.948557, 14.727606], [9.85489, 5.020763, 14.95153], [7.406136, -0.097171, 14.950774], [8.618184, 3.665402, 16.679678], [3.522761, 3.702533, 16.679678], [6.050402, 1.137426, 16.679347], [1.012113, 1.154788, 16.754298], [8.618217, 1.173319, 16.679678], [9.849579, 4.939808, 0.008045], [7.325562, -0.094972, 0.009158], [7.343811, 2.404715, 0.008045], [2.291365, 2.428126, 0.008045], [2.276703, 4.948557, 0.005946], [1.012113, 1.154788, 1.727163], [8.624381, 1.174283, 1.805451], [8.619147, 3.659238, 1.805451], [3.521797, 3.708696, 1.805451], [6.055072, 1.135094, 1.809661], [2.302742, 2.351747, 3.548708], [2.276703, 4.948557, 3.772397], [4.804978, 2.507654, 3.524357], [7.423339, -0.108897, 3.524357], [7.267431, 2.393338, 3.548708], [8.146048, 2.110744, 12.802596], [2.585336, 3.230364, 12.802596], [9.555609, 4.137571, 12.802596], [6.524139, 0.200252, 12.798655], [1.012113, 1.154788, 13.025095], [2.276703, 4.948557, 10.995131], [4.321053, 3.438857, 11.072868], [6.318794, 1.948157, 11.075058], [8.354541, 0.375027, 11.072868], [7.819891, 3.929078, 11.072868], [6.608896, 0.156155, 9.283747], [1.012113, 1.154788, 9.261923], [8.07976, 2.172093, 9.26202], [2.523987, 3.164076, 9.26202], [9.616958, 4.203859, 9.26202], [8.340926, 0.384697, 7.450129], [2.731193, 1.40528, 7.446559], [2.276703, 4.948557, 7.527141], [4.311383, 3.425241, 7.450129], [6.320965, 1.964887, 7.446559], [2.547028, 3.228408, 5.71604], [9.593916, 4.139526, 5.71604], [6.540517, 0.231455, 5.668732], [1.012113, 1.154788, 5.478956], [8.144093, 2.149052, 5.71604], [2.205628, -0.122433, 14.950774], [7.347693, 4.877483, 14.950774], [4.805882, -0.109802, 14.728327], [4.793252, 2.490452, 14.950774], [4.878088, 4.957909, 14.95153], [3.558654, 1.134717, 16.679347], [6.053111, -1.354322, 16.679347], [3.522727, 6.194615, 16.679678], [6.070472, 3.683967, 16.754298], [6.090543, 6.230508, 16.679347], [4.791052, 2.409877, 0.009158], [4.797134, 4.96322, 0.008045], [2.286203, -0.124632, 0.009158], [7.349892, 4.958057, 0.009158], [4.805882, -0.109802, 0.009265], [6.070472, 3.683967, 1.727163], [6.085873, 6.23284, 1.809661], [3.560986, 1.139387, 1.809661], [6.050779, -1.358992, 1.809661], [3.516564, 6.193652, 1.805451], [7.335967, 4.86028, 3.524357], [4.805882, -0.109802, 3.745679], [9.838203, 5.016188, 3.548708], [4.873513, 4.974596, 3.548708], [2.188426, -0.110707, 3.524357], [3.087626, -0.419856, 12.798655], [7.645116, 5.75948, 12.798655], [4.495828, 1.608454, 12.798655], [3.994897, 5.25719, 12.802596], [6.070472, 3.683967, 13.025095], [4.805882, -0.109802, 10.998789], [6.863842, -1.622714, 11.075058], [3.786403, 6.992908, 11.072868], [5.822151, 5.419777, 11.075058], [2.747923, 1.403109, 11.075058], [4.061184, 5.195841, 9.26202], [6.070472, 3.683967, 9.261923], [3.002868, -0.37576, 9.283747], [7.60102, 5.674723, 9.283747], [4.539925, 1.693212, 9.283747], [5.81998, 5.403048, 7.446559], [7.829562, 3.942693, 7.450129], [4.805882, -0.109802, 7.510333], [6.880571, -1.624885, 7.446559], [3.800019, 6.983237, 7.450129], [7.67632, 5.743102, 5.668732], [4.464625, 1.624832, 5.668732], [3.996852, 5.218883, 5.71604], [6.070472, 3.683967, 5.478956], [3.071248, -0.45106, 5.668732]]}}], "run_times": ["r²SCAN equation of state in the DFT code (1 atoms): 16 s on 16 vCPUs (Intel Xeon).", "vibrations with the learned potential PET-OMat (108 atoms): 66 s on 16 vCPUs (Intel Xeon).", "search for sites, and vibrations, with the learned potential PET-OMat, 4 runs (88 to 108 atoms): 75 to 193 s each on 16 vCPUs (AMD EPYC, Intel Xeon).", "r²SCAN relaxation, 7 runs (88 to 108 atoms): 35 to 1,415 s each on 16 vCPUs (AMD EPYC).", "search for the boundary's structure with the learned potential PET-OMat, 3 runs (88 to 100 atoms): 44 to 54 s each on 16 vCPUs (Intel Xeon).", "r²SCAN relaxation, 7 runs (88 to 100 atoms): 1,008 to 2,129 s each on 60 vCPUs (AMD EPYC)."]}